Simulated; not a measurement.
{"material": "Ni₄B₃ on Si(001)", "family": "metallic compounds on silicon and germanium", "design": {"semiconductor": "Si", "face": "(001)", "contact": "Ni4B3"}, "name": "Ni₄B₃ on Si(001)", "semiconductor": "Si", "semiconductor_face": "(001)", "contact": "Ni4B3", "contact_structure": "relaxed from COD 1510942", "contact_space_group": "C2/c", "spin": "none, so any magnetic order is left out", "terminating_element": null, "segregated_element": null, "method": "Periodic cells of alternating semiconductor and contact, each with two interfaces and its own orientation of the contact, which takes the strain. The learned potential PET-MAD chose each cell's endings and arrangement. Our DFT code then relaxed all but the semiconductor's middle in r²SCAN (PAW, 480 eV). A barrier joins r²SCAN's Fermi level to the bulk's HSE06 band edges through the electrostatic potential in that middle, with spin–orbit coupling in the valence edge. It and the interface energy are means of the cell's two interfaces. The interface energy is against the bulk semiconductor and the strained contact, whose strain energy is the learned potential's, at the chemical potentials given, which are in the middle of any range that is left free, and against the pure element for any added atoms. That with no reservoir has each cell at the potentials that favour it least, of those that the two crystals allow. A relaxation has settled once its forces are under 0.12 eV/Å and the next step promises under 0.03 eV, or once they are under 0.35 eV/Å and two steps have gained under 0.03 eV.", "check_against_measurements": {"summary": "This method failed its comparison with measurements on such contacts. Against published barriers of 12 compound contacts on Si and Ge, half of them sputtered nitrides and most with one reading, it was 0.30 eV off (root mean square). The difference between two contacts was 0.36 eV off, which is worse than the 0.26 eV of predicting none, and had the right sign in only 7 of 18 pairs that differ by 0.2 eV or more. Three of the nitrides, including the worst miss, had an amorphous layer at the interface, which the calculation lacks, but it fails without them too. SiGe and interface energies are unchecked. So these values are this method's, and aren't known to be a real contact's.", "properties": {}}, "notes": ["every interface is clean and at 0 K; the search lets the outer 3 to 4 Å of each crystal mix, which for a reactive metal can take up most or all of the contact, as that may be only 11 Å thick", "the search is short and can miss the lowest arrangement, and the barriers have no image lowering or band bending", "the k-mesh is shifted to leave out the zone's centre, so states at a band's very edge aren't sampled; a negative barrier means that the Fermi level lies in the band, and its size is rough", "VASP supplied the band edges' small steps from the k-mesh to the true extrema, and the spin–orbit shift"], "caution": "Some of these results are doubtful; see the notes after them.", "electron_barrier_eV": 0.58, "hole_barrier_eV": 0.54, "hse06_band_gap_eV": 1.12, "interface_energy_J_per_m2": 0.61, "interface_energy_with_no_reservoir_J_per_m2": 0.98, "values_are": "means over the cells", "cells_without_a_result": 0, "barrier_standard_error_eV": 0.07, "barrier_standard_error_is": "from the 0.14 eV by which such a contact's cells usually scatter", "chemical_potentials_against_the_elements_eV": {"Si": 0.0, "Ni": -0.24, "B": -0.33}, "cells": [{"contact_face": "(11-1)", "contact_strains_percent": [-2.6, -6.4], "area_angstrom2": 59.2, "formula": "B36Ni63Si79", "electron_barrier_eV": 0.65, "hole_barrier_eV": 0.47, "interface_energy_J_per_m2": 0.13, "rough_electron_barriers_at_the_semiconductors_upper_and_lower_faces_from_the_field_in_its_middle_eV": [0.54, 0.76], "k_mesh": [4, 4, 1], "largest_force_eV_per_angstrom": 0.054, "relaxation_settled": true, "thickest_mixed_layer_angstrom": 2.4, "contact_atoms": 99, "contact_atoms_over_3.6_angstrom_from_the_semiconductors": 56, "structure_from_the_learned_potential": {"lattice_angstrom": [[7.693, 0.0, 0.0], [0.0, 7.693, 0.0], [-0.885, 0.25, 40.036]], "species": ["B", "B", "B", "B", "Ni", "Ni", "Ni", "Ni", "B", "B", "B", "B", "B", "B", "Ni", "Ni", "Ni", "Ni", "Ni", "Ni", "Ni", "Ni", "Ni", "Ni", "Si", "Si", "Si", "Si", "Ni", "Ni", "Ni", "Ni", "Si", "Si", "Si", "Si", "Si", "Si", "Si", "Si", "Si", "Si", "Si", "Si", "Si", "Si", "Si", "Si", "Si", "Si", "Si", "Si", "Si", "Si", "Si", "Si", "Si", "Si", "Si", "Si", "Si", "Si", "Si", "Si", "Si", "Si", "Si", "Si", "Si", "Si", "Si", "Si", "Si", "Si", "Si", "Si", "Si", "Si", "Si", "Si", "Si", "Si", "Si", "Si", "Si", "Si", "Si", "Si", "Si", "Si", "Si", "Si", "Si", "Si", "Si", "Si", "Si", "Si", "Si", "Si", "Ni", "Ni", "Si", "Si", "Ni", "Si", "Si", "Si", "Si", "Ni", "Si", "Ni", "Ni", "Ni", "Ni", "Ni", "Ni", "Ni", "Ni", "Ni", "B", "B", "B", "B", "B", "B", "Ni", "Ni", "Ni", "Ni", "B", "B", "B", "B", "B", "B", "Ni", "Ni", "Ni", "Ni", "Ni", "Ni", "Ni", "Ni", "Ni", "Ni", "Ni", "Ni", "B", "B", "B", "B", "B", "B", "Ni", "Ni", "Ni", "Ni", "B", "B", "B", "B", "B", "B", "Ni", "Ni", "Ni", "Ni", "Ni", "Ni", "Ni", "Ni", "Ni", "Ni", "Ni", "Ni", "B", "B"], "cartesian_positions_angstrom": [[5.857, 7.196, -17.121], [2.01, 7.197, -17.118], [2.896, 5.675, -16.987], [6.742, 5.673, -16.989], [0.98, 2.848, -16.661], [4.828, 2.847, -16.66], [3.93, 7.202, -16.279], [0.082, 7.202, -16.28], [5.821, 4.413, -16.015], [1.975, 4.413, -16.009], [2.905, 2.883, -15.927], [6.751, 2.884, -15.929], [0.045, 1.442, -15.628], [3.892, 1.442, -15.627], [0.047, 4.701, -15.477], [3.894, 4.701, -15.477], [1.99, 0.944, -15.422], [5.837, 0.942, -15.423], [1.992, 6.163, -15.016], [5.838, 6.161, -15.016], [7.652, 2.811, -13.978], [3.802, 2.811, -13.977], [0.03, 0.37, -13.867], [3.876, 0.37, -13.866], [3.876, 5.794, -13.522], [0.029, 5.794, -13.522], [5.748, 1.701, -13.23], [1.901, 1.698, -13.228], [5.747, 4.288, -13.106], [1.901, 4.292, -13.106], [5.795, 7.14, -12.676], [1.948, 7.138, -12.675], [7.679, 3.849, -11.76], [3.833, 3.849, -11.76], [3.867, 0.031, -11.509], [0.02, 0.031, -11.51], [3.849, 5.73, -10.247], [7.696, 5.73, -10.247], [3.851, 1.998, -10.216], [7.698, 1.999, -10.216], [5.772, 5.746, -8.868], [1.925, 5.746, -8.868], [1.928, 1.96, -8.854], [5.774, 1.96, -8.854], [5.77, 7.692, -7.522], [1.924, 7.692, -7.522], [5.772, 3.857, -7.468], [1.926, 3.857, -7.468], [3.849, 3.848, -6.112], [3.847, 0.0, -6.142], [0.003, 3.847, -6.112], [0.001, 0.0, -6.142], [3.846, 5.77, -4.76], [3.846, 1.923, -4.76], [0.0, 5.77, -4.76], [0.0, 1.923, -4.76], [5.77, 1.923, -3.4], [5.77, 5.77, -3.4], [1.923, 1.923, -3.4], [1.923, 5.77, -3.4], [5.77, 3.846, -2.04], [5.77, 7.693, -2.04], [1.923, 3.846, -2.04], [1.923, 7.693, -2.04], [0.0, 0.0, -0.68], [0.0, 3.846, -0.68], [3.846, 0.0, -0.68], [3.846, 3.846, -0.68], [0.0, 1.923, 0.68], [0.0, 5.77, 0.68], [3.846, 1.923, 0.68], [3.846, 5.77, 0.68], [1.923, 5.77, 2.04], [1.923, 1.923, 2.04], [5.77, 5.77, 2.04], [5.77, 1.923, 2.04], [1.923, 7.693, 3.4], [1.923, 3.846, 3.4], [5.77, 7.693, 3.4], [5.77, 3.846, 3.4], [3.846, 3.846, 4.76], [3.846, 0.0, 4.76], [0.0, 3.846, 4.76], [0.0, 0.0, 4.76], [3.832, 5.75, 6.083], [3.817, 1.946, 6.17], [7.728, 5.754, 6.085], [7.703, 1.944, 6.168], [5.78, 5.697, 7.36], [1.938, 5.774, 7.471], [5.759, 1.924, 7.518], [1.909, 1.998, 7.619], [5.743, 7.572, 8.692], [1.896, 7.674, 8.848], [5.824, 3.894, 8.884], [1.924, 3.976, 9.015], [7.617, 7.204, 10.034], [3.86, 7.324, 10.085], [3.934, 4.627, 10.277], [7.66, 4.752, 10.348], [5.847, 3.354, 11.077], [1.941, 4.187, 11.372], [4.627, 1.32, 11.517], [6.972, 1.111, 11.625], [3.655, 6.106, 12.038], [7.666, 3.453, 12.497], [4.002, 3.52, 12.512], [2.01, 7.713, 12.876], [5.614, 7.124, 13.0], [5.799, 4.794, 13.232], [1.898, 5.31, 13.461], [2.037, 2.952, 13.534], [0.186, 1.386, 13.62], [3.823, 1.32, 13.62], [0.036, 6.642, 14.161], [3.815, 6.637, 14.505], [0.064, 4.161, 14.734], [3.856, 4.188, 14.793], [5.837, 0.444, 14.968], [1.951, 0.447, 15.05], [5.838, 3.749, 15.056], [1.991, 3.781, 15.342], [6.802, 2.283, 15.354], [2.955, 2.282, 15.363], [0.028, 0.669, 15.543], [3.892, 0.715, 15.58], [5.816, 5.652, 15.658], [1.87, 5.688, 15.774], [4.896, 2.341, 16.081], [1.0, 2.323, 16.143], [6.794, 7.15, 16.512], [2.954, 7.171, 16.532], [3.87, 5.664, 16.54], [7.647, 5.64, 16.695], [4.852, 4.21, 16.714], [0.977, 4.198, 16.803], [4.863, 7.453, 17.182], [0.998, 7.491, 17.219], [6.756, 3.777, 17.143], [2.944, 3.815, 17.194], [6.766, 1.329, 17.322], [2.955, 1.353, 17.334], [4.84, 5.311, 18.415], [1.018, 5.328, 18.473], [4.89, 2.902, 18.566], [1.043, 2.918, 18.582], [6.797, 6.836, 18.622], [2.961, 6.864, 18.63], [6.832, 2.524, 18.946], [2.991, 2.533, 18.968], [0.141, 1.024, 19.083], [3.987, 1.027, 19.104], [4.879, 7.145, 19.274], [1.026, 7.158, 19.296], [6.753, 4.378, 19.638], [2.911, 4.379, 19.663], [5.902, 1.033, 19.861], [2.05, 1.044, 19.87], [0.084, 5.944, 20.272], [3.937, 5.945, 20.258], [4.823, 4.385, 20.42], [0.968, 4.384, 20.439], [5.822, 2.887, 20.543], [1.975, 2.89, 20.559], [5.854, 6.256, 20.926], [2.008, 6.262, 20.931], [0.074, 2.495, 20.916], [3.926, 2.494, 20.92], [0.105, 0.091, 21.094], [3.956, 0.089, 21.087], [5.878, 4.083, 22.176], [2.034, 4.086, 22.185], [5.899, 1.634, 22.33], [2.052, 1.637, 22.336], [0.116, 5.624, 22.354], [3.964, 5.627, 22.351], [0.128, 1.229, 22.747], [3.975, 1.227, 22.744]]}, "structure_relaxed_in_r2scan": {"lattice_angstrom": [[7.693, 0.0, 0.0], [0.0, 7.693, 0.0], [-0.864, 0.284, 40.06]], "species": ["B", "B", "B", "B", "Ni", "Ni", "Ni", "Ni", "B", "B", "B", "B", "B", "B", "Ni", "Ni", "Ni", "Ni", "Ni", "Ni", "Ni", "Ni", "Ni", "Ni", "Si", "Si", "Si", "Si", "Ni", "Ni", "Ni", "Ni", "Si", "Si", "Si", "Si", "Si", "Si", "Si", "Si", "Si", "Si", "Si", "Si", "Si", "Si", "Si", "Si", "Si", "Si", "Si", "Si", "Si", "Si", "Si", "Si", "Si", "Si", "Si", "Si", "Si", "Si", "Si", "Si", "Si", "Si", "Si", "Si", "Si", "Si", "Si", "Si", "Si", "Si", "Si", "Si", "Si", "Si", "Si", "Si", "Si", "Si", "Si", "Si", "Si", "Si", "Si", "Si", "Si", "Si", "Si", "Si", "Si", "Si", "Si", "Si", "Si", "Si", "Si", "Si", "Ni", "Ni", "Si", "Si", "Ni", "Si", "Si", "Si", "Si", "Ni", "Si", "Ni", "Ni", "Ni", "Ni", "Ni", "Ni", "Ni", "Ni", "Ni", "B", "B", "B", "B", "B", "B", "Ni", "Ni", "Ni", "Ni", "B", "B", "B", "B", "B", "B", "Ni", "Ni", "Ni", "Ni", "Ni", "Ni", "Ni", "Ni", "Ni", "Ni", "Ni", "Ni", "B", "B", "B", "B", "B", "B", "Ni", "Ni", "Ni", "Ni", "B", "B", "B", "B", "B", "B", "Ni", "Ni", "Ni", "Ni", "Ni", "Ni", "Ni", "Ni", "Ni", "Ni", "Ni", "Ni", "B", "B"], "cartesian_positions_angstrom": [[5.816, 7.167, -17.102], [1.97, 7.169, -17.103], [2.888, 5.662, -17.012], [6.736, 5.659, -17.017], [0.976, 2.841, -16.684], [4.824, 2.84, -16.678], [3.898, 7.187, -16.266], [0.049, 7.186, -16.27], [5.804, 4.408, -16.016], [1.957, 4.407, -16.011], [2.902, 2.878, -15.924], [6.748, 2.878, -15.925], [0.038, 1.438, -15.621], [3.884, 1.438, -15.62], [0.013, 4.687, -15.486], [3.861, 4.689, -15.486], [1.972, 0.934, -15.407], [5.822, 0.934, -15.408], [1.97, 6.149, -15.0], [5.818, 6.149, -14.999], [7.65, 2.82, -13.972], [3.805, 2.821, -13.973], [0.037, 0.382, -13.874], [3.883, 0.384, -13.872], [3.876, 5.801, -13.546], [0.028, 5.8, -13.546], [5.753, 1.712, -13.225], [1.908, 1.712, -13.225], [5.756, 4.296, -13.113], [1.908, 4.295, -13.116], [5.809, 7.16, -12.684], [1.963, 7.159, -12.685], [7.693, 3.858, -11.771], [3.846, 3.857, -11.772], [3.88, 0.025, -11.506], [0.034, 0.025, -11.506], [3.852, 5.73, -10.236], [7.698, 5.73, -10.236], [3.858, 2.003, -10.231], [7.704, 2.003, -10.231], [5.774, 5.74, -8.858], [1.928, 5.74, -8.858], [1.933, 1.968, -8.86], [5.779, 1.968, -8.86], [5.773, 7.7, -7.524], [1.926, 7.7, -7.524], [5.775, 3.854, -7.461], [1.929, 3.854, -7.461], [3.851, 3.847, -6.11], [3.848, 0.0, -6.143], [0.004, 3.847, -6.11], [0.002, 0.0, -6.143], [3.846, 5.77, -4.76], [3.846, 1.923, -4.76], [0.0, 5.77, -4.76], [0.0, 1.923, -4.76], [5.77, 1.923, -3.4], [5.77, 5.77, -3.4], [1.923, 1.923, -3.4], [1.923, 5.77, -3.4], [5.77, 3.846, -2.04], [5.77, 7.693, -2.04], [1.923, 3.846, -2.04], [1.923, 7.693, -2.04], [0.0, 0.0, -0.68], [0.0, 3.846, -0.68], [3.846, 0.0, -0.68], [3.846, 3.846, -0.68], [0.0, 1.923, 0.68], [0.0, 5.77, 0.68], [3.846, 1.923, 0.68], [3.846, 5.77, 0.68], [1.923, 5.77, 2.04], [1.923, 1.923, 2.04], [5.77, 5.77, 2.04], [5.77, 1.923, 2.04], [1.923, 7.693, 3.4], [1.923, 3.846, 3.4], [5.77, 7.693, 3.4], [5.77, 3.846, 3.4], [3.846, 3.846, 4.76], [3.846, 0.0, 4.76], [0.0, 3.846, 4.76], [0.0, 0.0, 4.76], [3.829, 5.75, 6.084], [3.816, 1.945, 6.168], [7.729, 5.755, 6.087], [7.701, 1.94, 6.163], [5.778, 5.708, 7.362], [1.939, 5.771, 7.474], [5.758, 1.929, 7.518], [1.904, 1.998, 7.61], [5.732, 7.58, 8.7], [1.898, 7.675, 8.842], [5.83, 3.899, 8.881], [1.914, 3.972, 9.012], [7.616, 7.215, 10.04], [3.849, 7.34, 10.111], [3.94, 4.629, 10.291], [7.659, 4.749, 10.327], [5.842, 3.328, 11.07], [1.947, 4.199, 11.35], [4.636, 1.328, 11.533], [6.981, 1.156, 11.612], [3.68, 6.106, 12.064], [7.668, 3.467, 12.477], [3.997, 3.529, 12.509], [2.012, 7.723, 12.884], [5.625, 7.145, 12.992], [5.78, 4.796, 13.221], [1.881, 5.297, 13.442], [2.04, 2.939, 13.532], [0.157, 1.397, 13.64], [3.845, 1.319, 13.636], [0.029, 6.649, 14.197], [3.822, 6.637, 14.532], [0.053, 4.11, 14.7], [3.849, 4.172, 14.775], [5.834, 0.435, 14.98], [1.954, 0.448, 15.056], [5.82, 3.724, 15.008], [1.968, 3.767, 15.325], [6.797, 2.262, 15.366], [2.929, 2.268, 15.375], [0.023, 0.657, 15.549], [3.888, 0.71, 15.588], [5.818, 5.631, 15.636], [1.857, 5.688, 15.754], [4.889, 2.341, 16.096], [0.99, 2.307, 16.193], [6.784, 7.134, 16.517], [2.936, 7.156, 16.546], [3.888, 5.667, 16.521], [7.662, 5.648, 16.687], [4.863, 4.212, 16.728], [0.981, 4.2, 16.808], [4.852, 7.44, 17.168], [0.986, 7.502, 17.227], [6.764, 3.759, 17.114], [2.95, 3.802, 17.156], [6.726, 1.314, 17.34], [2.941, 1.34, 17.353], [4.849, 5.326, 18.415], [1.038, 5.347, 18.463], [4.883, 2.93, 18.588], [1.039, 2.951, 18.608], [6.795, 6.838, 18.635], [2.962, 6.874, 18.652], [6.825, 2.52, 18.935], [2.982, 2.533, 18.967], [0.122, 1.02, 19.11], [3.967, 1.027, 19.142], [4.88, 7.156, 19.268], [1.018, 7.168, 19.303], [6.782, 4.38, 19.618], [2.939, 4.383, 19.648], [5.893, 1.039, 19.891], [2.041, 1.05, 19.904], [0.097, 5.95, 20.282], [3.946, 5.954, 20.275], [4.864, 4.403, 20.402], [1.007, 4.4, 20.418], [5.845, 2.9, 20.565], [1.994, 2.903, 20.585], [5.861, 6.247, 20.917], [2.018, 6.258, 20.927], [0.086, 2.48, 20.917], [3.938, 2.488, 20.926], [0.106, 0.084, 21.122], [3.966, 0.088, 21.112], [5.895, 4.099, 22.188], [2.05, 4.104, 22.196], [5.895, 1.664, 22.374], [2.05, 1.669, 22.384], [0.129, 5.638, 22.377], [3.977, 5.643, 22.376], [0.123, 1.241, 22.766], [3.97, 1.239, 22.765]]}}, {"contact_face": "(001)", "contact_strains_percent": [-0.2, -3.1], "area_angstrom2": 118.4, "formula": "B95Ni147Si133", "electron_barrier_eV": 0.54, "hole_barrier_eV": 0.58, "interface_energy_J_per_m2": 0.86, "depth_of_the_deepest_atom_whose_bonding_differs_from_the_bulks_angstrom": 4.1, "k_mesh": [4, 2, 1], "largest_force_eV_per_angstrom": 0.119, "relaxation_settled": true, "thickest_mixed_layer_angstrom": 1.8, "contact_atoms": 242, "contact_atoms_over_3.6_angstrom_from_the_semiconductors": 162, "structure_from_the_learned_potential": {"lattice_angstrom": [[-7.693, 0.0, 0.0], [-3.846, -15.386, 0.0], [-1.868, -6.18, 38.715]], "species": ["Ni", "Ni", "Ni", "Ni", "Ni", "Ni", "Ni", "Ni", "B", "B", "B", "B", "B", "B", "B", "B", "Ni", "Ni", "Ni", "Ni", "Ni", "Ni", "Ni", "Ni", "B", "B", "Ni", "B", "B", "B", "B", "B", "Ni", "Ni", "Ni", "Ni", "Ni", "Ni", "Ni", "Ni", "Ni", "Ni", "Ni", "Ni", "Ni", "Si", "Ni", "Si", "Si", "Si", "Si", "Si", "Si", "Si", "Si", "Si", "Si", "Ni", "Ni", "Si", "Si", "Si", "Si", "Si", "Si", "Si", "Si", "Si", "Si", "Si", "Si", "Si", "Si", "Si", "Si", "Si", "Si", "Si", "Si", "Si", "Si", "Si", "Si", "Si", "Si", "Si", "Si", "Si", "Si", "Si", "Si", "Si", "Si", "Si", "Si", "Si", "Si", "Si", "Si", "Si", "Si", "Si", "Si", "Si", "Si", "Si", "Si", "Si", "Si", "Si", "Si", "Si", "Si", "Si", "Si", "Si", "Si", "Si", "Si", "Si", "Si", "Si", "Si", "Si", "Si", "Si", "Si", "Si", "Si", "Si", "Si", "Si", "Si", "Si", "Si", "Si", "Si", "Si", "Si", "Si", "Si", "Si", "Si", "Si", "Si", "Si", "Si", "Si", "Si", "Si", "Si", "Si", "Si", "Si", "Si", "Si", "Si", "Si", "Si", "Si", "Si", "Si", "Si", "Si", "Si", "Si", "Si", "Si", "Si", "Si", "Si", "Si", "Si", "Ni", "Ni", "Si", "Si", "Si", "Si", "Si", "Si", "Si", "Si", "Ni", "Ni", "Ni", "Ni", "Ni", "Ni", "Ni", "Ni", "Ni", "Ni", "Ni", "Ni", "Ni", "Ni", "B", "B", "Ni", "B", "Ni", "B", "B", "B", "B", "B", "Ni", "Ni", "Ni", "Ni", "Ni", "Ni", "Ni", "Ni", "B", "B", "B", "B", "B", "B", "B", "B", "Ni", "Ni", "Ni", "Ni", "Ni", "Ni", "Ni", "Ni", "B", "B", "B", "B", "B", "B", "B", "B", "Ni", "Ni", "Ni", "Ni", "Ni", "Ni", "Ni", "Ni", "Ni", "Ni", "Ni", "Ni", "Ni", "Ni", "Ni", "Ni", "B", "B", "B", "B", "B", "B", "B", "B", "Ni", "Ni", "Ni", "Ni", "Ni", "Ni", "Ni", "Ni", "B", "B", "B", "B", "B", "B", "B", "B", "Ni", "Ni", "Ni", "Ni", "Ni", "Ni", "Ni", "Ni", "B", "B", "B", "B", "B", "B", "B", "B", "Ni", "Ni", "Ni", "Ni", "Ni", "Ni", "Ni", "Ni", "Ni", "Ni", "Ni", "Ni", "Ni", "Ni", "Ni", "Ni", "B", "B", "B", "B", "B", "B", "B", "B", "Ni", "Ni", "Ni", "Ni", "Ni", "Ni", "Ni", "Ni", "B", "B", "B", "B", "B", "B", "B", "B", "Ni", "Ni", "Ni", "Ni", "Ni", "Ni", "Ni", "Ni", "B", "B", "B", "B", "B", "B", "B", "B", "Ni", "Ni", "Ni", "Ni", "Ni", "Ni", "Ni", "Ni", "Ni", "Ni", "Ni", "Ni", "Ni", "Ni", "Ni", "Ni", "B", "B", "B", "B", "B", "B", "B", "B"], "cartesian_positions_angstrom": [[-4.57, -10.184, -14.317], [-2.605, -2.521, -14.269], [-6.941, -4.526, -14.261], [-6.004, -0.512, -14.242], [-8.91, -12.164, -14.276], [-3.586, -6.382, -14.266], [-7.888, -8.335, -14.261], [-5.552, -14.104, -14.185], [-3.189, -11.656, -14.058], [-4.692, -2.055, -13.979], [-7.556, -13.64, -13.931], [-2.192, -7.87, -13.938], [-1.149, -3.954, -13.9], [-0.291, -0.145, -13.858], [-5.586, -5.936, -13.904], [-6.587, -9.844, -13.85], [-8.774, -6.094, -13.707], [-5.507, -7.985, -13.666], [-9.718, -9.935, -13.676], [-3.64, -0.252, -13.619], [-4.689, -4.055, -13.558], [-7.701, -2.196, -13.559], [-10.854, -13.651, -13.552], [-6.413, -11.852, -13.544], [-3.607, -10.605, -12.612], [-8.025, -12.557, -12.55], [-2.547, -4.648, -12.507], [-2.578, -6.72, -12.504], [-1.661, -2.815, -12.476], [-5.212, -1.026, -12.457], [-4.598, -14.43, -12.383], [-6.988, -8.736, -12.432], [-3.519, -8.501, -12.404], [-1.671, -0.8, -12.33], [-6.882, -6.563, -12.268], [-3.651, -2.308, -12.137], [-8.922, -14.293, -12.068], [-4.48, -6.121, -12.024], [-5.452, -10.098, -12.014], [-7.93, -4.104, -11.958], [-7.892, -10.597, -11.95], [-9.973, -12.03, -11.925], [-7.01, -0.376, -11.877], [-8.808, -8.123, -11.915], [-6.44, -13.753, -11.766], [-4.67, -12.251, -11.786], [-5.964, -2.644, -11.2], [-3.563, -0.265, -11.126], [-5.442, -7.949, -11.155], [-8.808, -5.968, -11.09], [-9.962, -9.921, -11.113], [-4.12, -4.14, -11.014], [-8.096, -2.081, -10.794], [-6.346, -5.015, -10.726], [-10.91, -13.866, -10.613], [-8.066, -12.663, -10.438], [-7.633, -9.363, -10.099], [-6.175, -11.484, -9.989], [-3.763, -8.678, -9.913], [-3.821, -2.103, -9.749], [-3.987, -6.261, -9.709], [-5.445, -13.587, -9.447], [-5.577, -9.442, -8.906], [-5.96, -1.978, -8.89], [-1.869, -5.836, -8.849], [-1.696, -1.999, -8.801], [-9.519, -13.435, -8.784], [-9.656, -9.597, -8.736], [-5.919, -5.72, -8.55], [-5.774, -11.578, -7.694], [-5.698, -15.313, -7.671], [-5.732, -0.041, -7.534], [-1.833, -3.9, -7.474], [-1.955, -7.683, -7.436], [-9.652, -11.538, -7.436], [-5.902, -7.709, -7.357], [-5.771, -3.759, -7.367], [-3.78, -0.004, -6.194], [-7.654, -11.548, -6.18], [-7.779, -7.71, -6.035], [0.016, 0.033, -6.176], [-3.915, -11.544, -6.166], [-3.9, -7.682, -6.104], [-3.79, -3.838, -6.114], [-7.679, -3.856, -6.055], [-7.693, -13.462, -4.76], [-7.693, -9.616, -4.76], [-7.693, -5.77, -4.76], [-3.846, -13.462, -4.76], [-3.846, -9.616, -4.76], [-3.846, -5.77, -4.76], [-3.846, -1.923, -4.76], [-7.693, -1.923, -4.76], [-1.923, -1.923, -3.4], [-5.77, -13.462, -3.4], [-5.77, -9.616, -3.4], [-5.77, -1.923, -3.4], [-9.616, -13.462, -3.4], [-9.616, -9.616, -3.4], [-1.923, -5.77, -3.4], [-5.77, -5.77, -3.4], [-1.923, 0.0, -2.04], [-5.77, -11.539, -2.04], [-5.77, -7.693, -2.04], [-5.77, 0.0, -2.04], [-9.616, -11.539, -2.04], [-9.616, -7.693, -2.04], [-1.923, -3.846, -2.04], [-5.77, -3.846, -2.04], [-7.693, -3.846, -0.68], [0.0, 0.0, -0.68], [-3.846, -11.539, -0.68], [-3.846, -3.846, -0.68], [-3.846, 0.0, -0.68], [-7.693, -11.539, -0.68], [-7.693, -7.693, -0.68], [-3.846, -7.693, -0.68], [-7.693, -1.923, 0.68], [-3.846, -13.462, 0.68], [-3.846, -9.616, 0.68], [-3.846, -1.923, 0.68], [-7.693, -13.462, 0.68], [-7.693, -9.616, 0.68], [-7.693, -5.77, 0.68], [-3.846, -5.77, 0.68], [-5.77, -5.77, 2.04], [-5.77, -1.923, 2.04], [-9.616, -13.462, 2.04], [-1.923, -5.77, 2.04], [-1.923, -1.923, 2.04], [-5.77, -13.462, 2.04], [-5.77, -9.616, 2.04], [-9.616, -9.616, 2.04], [-5.77, -3.846, 3.4], [-5.77, 0.0, 3.4], [-9.616, -11.539, 3.4], [-1.923, -3.846, 3.4], [-1.923, 0.0, 3.4], [-5.77, -11.539, 3.4], [-5.77, -7.693, 3.4], [-9.616, -7.693, 3.4], [-3.846, -7.693, 4.76], [-3.846, -3.846, 4.76], [-3.846, 0.0, 4.76], [-7.693, -7.693, 4.76], [-7.693, -3.846, 4.76], [0.0, 0.0, 4.76], [-3.846, -11.539, 4.76], [-7.693, -11.539, 4.76], [-4.001, -5.777, 6.09], [-3.833, -1.936, 6.124], [-7.462, -13.472, 6.126], [-7.85, -5.772, 6.186], [-7.635, -1.914, 6.152], [-3.68, -13.466, 6.132], [-3.968, -9.616, 6.031], [-7.756, -9.597, 6.153], [-9.817, -9.487, 7.382], [-9.373, -13.666, 7.422], [-1.895, -1.77, 7.465], [-5.899, -5.816, 7.502], [-2.185, -5.75, 7.515], [-5.772, -9.726, 7.527], [-5.702, -2.037, 7.559], [-5.518, -13.298, 7.599], [-9.507, -11.553, 8.338], [-5.998, -7.795, 8.809], [-5.492, -15.258, 8.867], [-2.265, -3.567, 8.878], [-6.015, -3.977, 8.99], [-5.407, -0.168, 8.983], [-2.509, -7.816, 9.088], [-5.572, -11.444, 9.192], [-4.351, -9.331, 9.583], [-2.97, -5.599, 9.63], [-7.913, -10.629, 9.723], [-8.042, -8.174, 9.91], [-4.025, -2.409, 10.135], [-7.359, -0.441, 10.226], [-8.075, -4.349, 10.243], [-7.0, -13.938, 10.25], [-4.996, -6.216, 10.34], [-10.3, -12.049, 10.385], [-4.086, -0.381, 11.059], [-4.961, -4.156, 11.124], [-9.069, -6.216, 11.266], [-6.83, -11.93, 11.173], [-5.882, -8.044, 11.227], [-3.425, -7.623, 11.248], [-2.48, -3.765, 11.253], [-10.16, -9.918, 11.263], [-4.507, -11.406, 11.231], [-5.48, -15.326, 11.238], [-0.579, -2.261, 11.277], [-3.505, -13.814, 11.355], [-8.808, -13.415, 11.569], [-5.924, -1.853, 11.551], [-4.366, -9.405, 11.636], [-3.301, -5.582, 11.698], [-6.797, -5.688, 11.694], [-2.47, -1.717, 11.684], [-7.78, -9.573, 11.736], [-8.741, -11.35, 11.729], [-5.336, -13.24, 11.729], [-9.748, -15.18, 11.756], [-6.815, -3.619, 11.802], [-7.734, -7.531, 11.873], [-3.94, -2.432, 12.81], [-4.806, -6.273, 12.865], [-6.824, -13.966, 12.844], [-5.796, -10.101, 12.89], [-7.417, -0.452, 12.903], [-10.286, -11.983, 12.909], [-8.337, -4.288, 12.934], [-9.295, -8.14, 12.97], [-3.784, -4.436, 13.098], [-4.76, -8.288, 13.117], [-2.889, -0.596, 13.091], [-5.747, -12.108, 13.117], [-9.172, -10.2, 13.166], [-8.153, -6.359, 13.225], [-7.219, -2.494, 13.202], [-10.125, -14.043, 13.21], [-4.882, -0.155, 13.471], [-7.754, -11.669, 13.491], [-2.453, -5.91, 13.546], [-5.804, -4.013, 13.502], [-3.442, -9.738, 13.547], [-1.55, -2.059, 13.538], [-6.742, -7.864, 13.557], [-4.44, -13.593, 13.58], [-7.664, -1.436, 14.66], [-4.253, -3.368, 14.613], [-8.594, -5.282, 14.684], [-5.194, -7.208, 14.654], [-9.559, -9.136, 14.69], [-6.188, -11.056, 14.637], [-10.546, -12.966, 14.67], [-7.159, -14.91, 14.61], [-1.427, -0.061, 15.103], [-5.75, -1.986, 15.026], [-2.369, -3.904, 15.086], [-6.689, -5.83, 15.054], [-3.317, -7.746, 15.104], [-7.657, -9.679, 15.093], [-4.304, -11.588, 15.103], [-8.64, -13.524, 15.03], [-10.557, -15.021, 15.184], [-3.359, -1.566, 15.148], [-7.655, -3.483, 15.213], [-4.289, -5.411, 15.189], [-8.603, -7.329, 15.241], [-5.252, -9.254, 15.212], [-9.586, -11.175, 15.185], [-6.247, -13.102, 15.173], [-4.353, -13.642, 15.627], [-4.816, -0.189, 15.564], [-1.464, -2.107, 15.611], [-5.755, -4.033, 15.579], [-2.401, -5.951, 15.629], [-6.708, -7.878, 15.616], [-3.367, -9.8, 15.624], [-7.696, -11.726, 15.58], [-7.59, -1.484, 16.736], [-4.215, -3.406, 16.724], [-8.54, -5.323, 16.758], [-5.165, -7.248, 16.748], [-9.503, -9.187, 16.762], [-6.146, -11.11, 16.739], [-10.474, -13.024, 16.738], [-7.116, -14.957, 16.715], [-1.922, -1.057, 17.083], [-6.244, -2.982, 17.05], [-2.881, -4.905, 17.091], [-7.196, -6.824, 17.072], [-3.832, -8.747, 17.096], [-8.154, -10.673, 17.083], [-4.803, -12.595, 17.098], [-9.134, -14.524, 17.052], [-4.668, -14.63, 17.376], [-5.148, -1.169, 17.344], [-1.781, -3.088, 17.377], [-6.1, -5.008, 17.362], [-2.727, -6.935, 17.396], [-7.058, -8.855, 17.386], [-3.704, -10.778, 17.386], [-8.031, -12.708, 17.348], [-6.638, -1.883, 18.51], [-3.275, -3.802, 18.53], [-7.593, -5.73, 18.528], [-4.227, -7.648, 18.542], [-8.552, -9.566, 18.544], [-5.199, -11.488, 18.532], [-9.522, -13.418, 18.512], [-6.167, -15.339, 18.516], [-10.44, -15.212, 18.907], [-3.233, -1.746, 18.918], [-7.555, -3.673, 18.919], [-4.186, -5.593, 18.934], [-8.512, -7.519, 18.956], [-5.148, -9.437, 18.947], [-9.474, -11.36, 18.918], [-6.115, -13.282, 18.916], [-0.849, -1.351, 19.051], [-5.173, -3.276, 19.047], [-1.805, -5.197, 19.072], [-6.129, -7.121, 19.052], [-2.764, -9.044, 19.076], [-7.098, -10.964, 19.062], [-3.731, -12.89, 19.054], [-8.063, -14.815, 19.032], [-4.655, -14.683, 19.447], [-5.134, -1.223, 19.438], [-1.77, -3.144, 19.456], [-6.088, -5.07, 19.451], [-2.722, -6.989, 19.48], [-7.047, -8.909, 19.477], [-3.684, -10.836, 19.459], [-8.017, -12.761, 19.436], [-6.63, -1.938, 20.597], [-3.259, -3.862, 20.628], [-7.579, -5.794, 20.609], [-4.223, -7.706, 20.626], [-8.538, -9.618, 20.64], [-5.178, -11.549, 20.61], [-9.505, -13.473, 20.594], [-6.155, -15.396, 20.596], [-5.518, -0.124, 20.892], [-2.163, -2.047, 20.902], [-6.496, -3.97, 20.889], [-3.126, -5.889, 20.93], [-7.444, -7.815, 20.942], [-4.094, -9.736, 20.91], [-8.414, -11.655, 20.89], [-5.046, -13.582, 20.902], [-3.696, -15.076, 21.217], [-4.196, -1.635, 21.238], [-0.827, -3.556, 21.235], [-5.142, -5.45, 21.248], [-1.78, -7.383, 21.275], [-6.112, -9.314, 21.274], [-2.724, -11.209, 21.238], [-7.066, -13.134, 21.228], [-6.956, -2.917, 22.356], [-3.601, -4.829, 22.411], [-7.93, -6.751, 22.394], [-4.549, -8.683, 22.394], [-8.861, -10.598, 22.393], [-5.517, -12.52, 22.375], [-9.839, -14.457, 22.358], [-2.647, -0.998, 22.354], [-0.743, -1.53, 22.733], [-5.064, -3.454, 22.833], [-1.713, -5.374, 22.844], [-6.034, -7.304, 22.789], [-2.644, -9.215, 22.841], [-6.976, -11.155, 22.843], [-3.623, -13.072, 22.746], [-7.949, -15.003, 22.744], [-6.034, -1.121, 22.9], [-2.67, -3.04, 22.949], [-6.991, -4.951, 22.878], [-3.627, -6.873, 22.91], [-7.94, -8.806, 22.987], [-4.568, -10.724, 22.889], [-8.907, -12.664, 22.881], [-5.541, -14.568, 22.874], [-11.331, -15.111, 23.298], [-4.155, -1.666, 23.347], [-8.468, -3.599, 23.312], [-5.106, -5.508, 23.341], [-9.421, -7.414, 23.373], [-6.046, -9.379, 23.378], [-10.371, -11.27, 23.304], [-7.012, -13.21, 23.308]]}, "structure_relaxed_in_r2scan": {"lattice_angstrom": [[-7.693, 0.0, 0.0], [-3.846, -15.386, 0.0], [-1.877, -6.16, 38.73]], "species": ["Ni", "Ni", "Ni", "Ni", "Ni", "Ni", "Ni", "Ni", "B", "B", "B", "B", "B", "B", "B", "B", "Ni", "Ni", "Ni", "Ni", "Ni", "Ni", "Ni", "Ni", "B", "B", "Ni", "B", "B", "B", "B", "B", "Ni", "Ni", "Ni", "Ni", "Ni", "Ni", "Ni", "Ni", "Ni", "Ni", "Ni", "Ni", "Ni", "Si", "Ni", "Si", "Si", "Si", "Si", "Si", "Si", "Si", "Si", "Si", "Si", "Ni", "Ni", "Si", "Si", "Si", "Si", "Si", "Si", "Si", "Si", "Si", "Si", "Si", "Si", "Si", "Si", "Si", "Si", "Si", "Si", "Si", "Si", "Si", "Si", "Si", "Si", "Si", "Si", "Si", "Si", "Si", "Si", "Si", "Si", "Si", "Si", "Si", "Si", "Si", "Si", "Si", "Si", "Si", "Si", "Si", "Si", "Si", "Si", "Si", "Si", "Si", "Si", "Si", "Si", "Si", "Si", "Si", "Si", "Si", "Si", "Si", "Si", "Si", "Si", "Si", "Si", "Si", "Si", "Si", "Si", "Si", "Si", "Si", "Si", "Si", "Si", "Si", "Si", "Si", "Si", "Si", "Si", "Si", "Si", "Si", "Si", "Si", "Si", "Si", "Si", "Si", "Si", "Si", "Si", "Si", "Si", "Si", "Si", "Si", "Si", "Si", "Si", "Si", "Si", "Si", "Si", "Si", "Si", "Si", "Si", "Si", "Si", "Si", "Si", "Si", "Si", "Ni", "Ni", "Si", "Si", "Si", "Si", "Si", "Si", "Si", "Si", "Ni", "Ni", "Ni", "Ni", "Ni", "Ni", "Ni", "Ni", "Ni", "Ni", "Ni", "Ni", "Ni", "Ni", "B", "B", "Ni", "B", "Ni", "B", "B", "B", "B", "B", "Ni", "Ni", "Ni", "Ni", "Ni", "Ni", "Ni", "Ni", "B", "B", "B", "B", "B", "B", "B", "B", "Ni", "Ni", "Ni", "Ni", "Ni", "Ni", "Ni", "Ni", "B", "B", "B", "B", "B", "B", "B", "B", "Ni", "Ni", "Ni", "Ni", "Ni", "Ni", "Ni", "Ni", "Ni", "Ni", "Ni", "Ni", "Ni", "Ni", "Ni", "Ni", "B", "B", "B", "B", "B", "B", "B", "B", "Ni", "Ni", "Ni", "Ni", "Ni", "Ni", "Ni", "Ni", "B", "B", "B", "B", "B", "B", "B", "B", "Ni", "Ni", "Ni", "Ni", "Ni", "Ni", "Ni", "Ni", "B", "B", "B", "B", "B", "B", "B", "B", "Ni", "Ni", "Ni", "Ni", "Ni", "Ni", "Ni", "Ni", "Ni", "Ni", "Ni", "Ni", "Ni", "Ni", "Ni", "Ni", "B", "B", "B", "B", "B", "B", "B", "B", "Ni", "Ni", "Ni", "Ni", "Ni", "Ni", "Ni", "Ni", "B", "B", "B", "B", "B", "B", "B", "B", "Ni", "Ni", "Ni", "Ni", "Ni", "Ni", "Ni", "Ni", "B", "B", "B", "B", "B", "B", "B", "B", "Ni", "Ni", "Ni", "Ni", "Ni", "Ni", "Ni", "Ni", "Ni", "Ni", "Ni", "Ni", "Ni", "Ni", "Ni", "Ni", "B", "B", "B", "B", "B", "B", "B", "B"], "cartesian_positions_angstrom": [[-4.559, -10.216, -14.325], [-2.596, -2.521, -14.284], [-6.943, -4.531, -14.275], [-5.989, -0.525, -14.245], [-8.89, -12.172, -14.284], [-3.595, -6.412, -14.274], [-7.886, -8.342, -14.275], [-5.531, -14.111, -14.206], [-3.169, -11.667, -14.051], [-4.657, -2.051, -13.99], [-7.526, -13.64, -13.946], [-2.184, -7.866, -13.959], [-1.157, -3.958, -13.93], [-0.27, -0.149, -13.861], [-5.583, -5.934, -13.917], [-6.574, -9.834, -13.919], [-8.763, -6.095, -13.708], [-5.502, -8.0, -13.683], [-9.697, -9.935, -13.665], [-3.614, -0.262, -13.629], [-4.684, -4.057, -13.578], [-7.686, -2.203, -13.572], [-10.822, -13.672, -13.573], [-6.404, -11.851, -13.544], [-3.612, -10.615, -12.603], [-8.027, -12.57, -12.552], [-2.551, -4.65, -12.519], [-2.569, -6.724, -12.508], [-1.643, -2.827, -12.498], [-5.203, -1.046, -12.463], [-4.581, -14.42, -12.395], [-7.005, -8.762, -12.46], [-3.508, -8.501, -12.429], [-1.647, -0.807, -12.33], [-6.874, -6.557, -12.283], [-3.641, -2.336, -12.139], [-8.895, -14.306, -12.067], [-4.48, -6.124, -12.028], [-5.451, -10.088, -12.025], [-7.928, -4.138, -11.985], [-7.889, -10.624, -11.91], [-9.985, -12.031, -11.936], [-6.987, -0.37, -11.888], [-8.792, -8.137, -11.918], [-6.439, -13.788, -11.816], [-4.686, -12.248, -11.748], [-5.945, -2.658, -11.144], [-3.557, -0.287, -11.143], [-5.459, -7.949, -11.205], [-8.818, -5.983, -11.108], [-9.965, -9.919, -11.115], [-4.099, -4.164, -10.978], [-8.091, -2.098, -10.822], [-6.337, -5.01, -10.73], [-10.898, -13.855, -10.629], [-8.014, -12.667, -10.456], [-7.716, -9.358, -10.059], [-6.164, -11.42, -9.988], [-3.851, -8.743, -9.954], [-3.823, -2.095, -9.74], [-3.994, -6.302, -9.696], [-5.446, -13.544, -9.447], [-5.648, -9.424, -8.864], [-5.961, -1.971, -8.879], [-1.856, -5.836, -8.858], [-1.677, -1.987, -8.813], [-9.492, -13.419, -8.8], [-9.741, -9.61, -8.733], [-5.914, -5.713, -8.552], [-5.787, -11.573, -7.677], [-5.684, -15.296, -7.663], [-5.727, -0.023, -7.538], [-1.822, -3.897, -7.482], [-1.959, -7.679, -7.438], [-9.676, -11.539, -7.426], [-5.92, -7.696, -7.334], [-5.768, -3.756, -7.36], [-3.775, -0.005, -6.196], [-7.671, -11.547, -6.177], [-7.798, -7.71, -6.025], [0.026, 0.043, -6.173], [-3.932, -11.548, -6.155], [-3.904, -7.674, -6.103], [-3.784, -3.836, -6.116], [-7.676, -3.857, -6.052], [-7.693, -13.462, -4.76], [-7.693, -9.616, -4.76], [-7.693, -5.77, -4.76], [-3.846, -13.462, -4.76], [-3.846, -9.616, -4.76], [-3.846, -5.77, -4.76], [-3.846, -1.923, -4.76], [-7.693, -1.923, -4.76], [-1.923, -1.923, -3.4], [-5.77, -13.462, -3.4], [-5.77, -9.616, -3.4], [-5.77, -1.923, -3.4], [-9.616, -13.462, -3.4], [-9.616, -9.616, -3.4], [-1.923, -5.77, -3.4], [-5.77, -5.77, -3.4], [-1.923, 0.0, -2.04], [-5.77, -11.539, -2.04], [-5.77, -7.693, -2.04], [-5.77, 0.0, -2.04], [-9.616, -11.539, -2.04], [-9.616, -7.693, -2.04], [-1.923, -3.846, -2.04], [-5.77, -3.846, -2.04], [-7.693, -3.846, -0.68], [0.0, 0.0, -0.68], [-3.846, -11.539, -0.68], [-3.846, -3.846, -0.68], [-3.846, 0.0, -0.68], [-7.693, -11.539, -0.68], [-7.693, -7.693, -0.68], [-3.846, -7.693, -0.68], [-7.693, -1.923, 0.68], [-3.846, -13.462, 0.68], [-3.846, -9.616, 0.68], [-3.846, -1.923, 0.68], [-7.693, -13.462, 0.68], [-7.693, -9.616, 0.68], [-7.693, -5.77, 0.68], [-3.846, -5.77, 0.68], [-5.77, -5.77, 2.04], [-5.77, -1.923, 2.04], [-9.616, -13.462, 2.04], [-1.923, -5.77, 2.04], [-1.923, -1.923, 2.04], [-5.77, -13.462, 2.04], [-5.77, -9.616, 2.04], [-9.616, -9.616, 2.04], [-5.77, -3.846, 3.4], [-5.77, 0.0, 3.4], [-9.616, -11.539, 3.4], [-1.923, -3.846, 3.4], [-1.923, 0.0, 3.4], [-5.77, -11.539, 3.4], [-5.77, -7.693, 3.4], [-9.616, -7.693, 3.4], [-3.846, -7.693, 4.76], [-3.846, -3.846, 4.76], [-3.846, 0.0, 4.76], [-7.693, -7.693, 4.76], [-7.693, -3.846, 4.76], [0.0, 0.0, 4.76], [-3.846, -11.539, 4.76], [-7.693, -11.539, 4.76], [-4.002, -5.782, 6.089], [-3.859, -1.937, 6.133], [-7.452, -13.474, 6.126], [-7.853, -5.766, 6.181], [-7.649, -1.909, 6.155], [-3.679, -13.468, 6.124], [-3.97, -9.618, 6.028], [-7.749, -9.596, 6.157], [-9.82, -9.484, 7.376], [-9.366, -13.674, 7.413], [-1.922, -1.778, 7.464], [-5.907, -5.806, 7.5], [-2.19, -5.766, 7.506], [-5.769, -9.735, 7.534], [-5.732, -2.034, 7.586], [-5.506, -13.289, 7.597], [-9.508, -11.567, 8.324], [-5.969, -7.784, 8.8], [-5.488, -15.259, 8.857], [-2.308, -3.596, 8.836], [-6.048, -3.981, 9.012], [-5.41, -0.145, 9.012], [-2.474, -7.844, 9.133], [-5.564, -11.451, 9.21], [-4.338, -9.331, 9.606], [-2.901, -5.63, 9.651], [-7.928, -10.624, 9.71], [-7.983, -8.211, 9.893], [-4.003, -2.431, 10.139], [-7.376, -0.469, 10.237], [-8.119, -4.369, 10.254], [-6.978, -13.944, 10.252], [-4.932, -6.237, 10.347], [-10.313, -12.03, 10.374], [-4.076, -0.398, 11.038], [-4.96, -4.168, 11.13], [-9.061, -6.216, 11.325], [-6.844, -11.935, 11.167], [-5.878, -8.051, 11.231], [-3.423, -7.645, 11.317], [-2.485, -3.763, 11.238], [-10.156, -9.923, 11.271], [-4.514, -11.417, 11.261], [-5.488, -15.334, 11.237], [-0.568, -2.271, 11.296], [-3.501, -13.818, 11.359], [-8.81, -13.425, 11.538], [-5.91, -1.874, 11.589], [-4.363, -9.419, 11.649], [-3.279, -5.578, 11.706], [-6.786, -5.706, 11.696], [-2.464, -1.728, 11.668], [-7.793, -9.588, 11.762], [-8.746, -11.363, 11.713], [-5.343, -13.251, 11.705], [-9.736, -15.189, 11.718], [-6.811, -3.635, 11.791], [-7.735, -7.547, 11.871], [-3.924, -2.431, 12.822], [-4.807, -6.261, 12.866], [-6.832, -13.953, 12.844], [-5.791, -10.094, 12.888], [-7.404, -0.455, 12.889], [-10.282, -12.0, 12.907], [-8.338, -4.299, 12.924], [-9.287, -8.152, 12.987], [-3.775, -4.436, 13.12], [-4.747, -8.285, 13.112], [-2.882, -0.585, 13.083], [-5.747, -12.103, 13.104], [-9.181, -10.215, 13.182], [-8.151, -6.374, 13.244], [-7.222, -2.507, 13.21], [-10.133, -14.052, 13.198], [-4.876, -0.137, 13.46], [-7.743, -11.644, 13.497], [-2.454, -5.914, 13.561], [-5.793, -3.996, 13.499], [-3.434, -9.737, 13.552], [-1.548, -2.04, 13.529], [-6.722, -7.844, 13.56], [-4.443, -13.58, 13.57], [-7.644, -1.419, 14.654], [-4.232, -3.348, 14.63], [-8.574, -5.271, 14.683], [-5.172, -7.192, 14.672], [-9.533, -9.122, 14.706], [-6.169, -11.039, 14.646], [-10.528, -12.954, 14.666], [-7.141, -14.895, 14.614], [-1.412, -0.062, 15.115], [-5.735, -1.982, 15.052], [-2.353, -3.907, 15.106], [-6.67, -5.83, 15.088], [-3.299, -7.754, 15.131], [-7.636, -9.677, 15.13], [-4.289, -11.588, 15.121], [-8.626, -13.525, 15.053], [-10.545, -15.007, 15.148], [-3.345, -1.546, 15.134], [-7.641, -3.466, 15.171], [-4.281, -5.386, 15.162], [-8.586, -7.313, 15.23], [-5.241, -9.228, 15.192], [-9.574, -11.158, 15.157], [-6.235, -13.079, 15.15], [-4.344, -13.644, 15.613], [-4.805, -0.182, 15.555], [-1.452, -2.106, 15.6], [-5.745, -4.025, 15.58], [-2.393, -5.948, 15.632], [-6.696, -7.874, 15.624], [-3.359, -9.802, 15.624], [-7.686, -11.722, 15.579], [-7.567, -1.466, 16.729], [-4.192, -3.382, 16.724], [-8.512, -5.3, 16.753], [-5.137, -7.22, 16.75], [-9.479, -9.173, 16.762], [-6.12, -11.089, 16.736], [-10.451, -13.01, 16.728], [-7.092, -14.934, 16.708], [-1.891, -1.035, 17.075], [-6.211, -2.957, 17.051], [-2.844, -4.882, 17.09], [-7.158, -6.798, 17.076], [-3.799, -8.726, 17.094], [-8.118, -10.65, 17.085], [-4.769, -12.57, 17.09], [-9.099, -14.498, 17.048], [-4.651, -14.606, 17.381], [-5.129, -1.144, 17.35], [-1.76, -3.066, 17.382], [-6.076, -4.98, 17.373], [-2.7, -6.919, 17.407], [-7.037, -8.833, 17.4], [-3.68, -10.764, 17.396], [-8.01, -12.688, 17.355], [-6.643, -1.874, 18.511], [-3.278, -3.799, 18.531], [-7.596, -5.722, 18.534], [-4.229, -7.645, 18.546], [-8.555, -9.556, 18.55], [-5.203, -11.484, 18.534], [-9.527, -13.409, 18.514], [-6.173, -15.331, 18.514], [-10.436, -15.219, 18.938], [-3.226, -1.753, 18.939], [-7.548, -3.679, 18.948], [-4.178, -5.601, 18.961], [-8.504, -7.525, 18.988], [-5.141, -9.447, 18.975], [-9.466, -11.364, 18.95], [-6.11, -13.288, 18.947], [-0.854, -1.334, 19.027], [-5.178, -3.258, 19.03], [-1.807, -5.182, 19.053], [-6.131, -7.104, 19.031], [-2.767, -9.032, 19.057], [-7.102, -10.95, 19.043], [-3.734, -12.878, 19.029], [-8.068, -14.799, 19.006], [-4.648, -14.682, 19.45], [-5.123, -1.218, 19.443], [-1.759, -3.14, 19.46], [-6.078, -5.066, 19.46], [-2.711, -6.986, 19.485], [-7.036, -8.903, 19.485], [-3.678, -10.837, 19.468], [-8.012, -12.758, 19.444], [-6.646, -1.945, 20.596], [-3.275, -3.869, 20.619], [-7.592, -5.803, 20.61], [-4.236, -7.714, 20.623], [-8.557, -9.627, 20.638], [-5.198, -11.558, 20.61], [-9.526, -13.486, 20.595], [-6.172, -15.406, 20.592], [-5.552, -0.138, 20.899], [-2.192, -2.056, 20.901], [-6.527, -3.982, 20.895], [-3.15, -5.9, 20.938], [-7.474, -7.824, 20.949], [-4.122, -9.747, 20.918], [-8.442, -11.665, 20.904], [-5.076, -13.593, 20.901], [-3.722, -15.088, 21.229], [-4.216, -1.648, 21.243], [-0.847, -3.564, 21.244], [-5.157, -5.458, 21.257], [-1.799, -7.4, 21.286], [-6.135, -9.321, 21.28], [-2.747, -11.223, 21.248], [-7.088, -13.149, 21.238], [-6.955, -2.913, 22.362], [-3.6, -4.822, 22.416], [-7.937, -6.744, 22.405], [-4.559, -8.683, 22.401], [-8.867, -10.586, 22.403], [-5.523, -12.517, 22.382], [-9.853, -14.446, 22.371], [-2.65, -0.994, 22.356], [-0.749, -1.547, 22.776], [-5.068, -3.462, 22.856], [-1.714, -5.383, 22.862], [-6.043, -7.309, 22.813], [-2.652, -9.221, 22.856], [-6.984, -11.163, 22.871], [-3.639, -13.08, 22.784], [-7.965, -15.014, 22.767], [-6.046, -1.106, 22.892], [-2.672, -3.032, 22.922], [-6.994, -4.942, 22.865], [-3.64, -6.863, 22.885], [-7.947, -8.798, 22.984], [-4.583, -10.724, 22.878], [-8.926, -12.642, 22.861], [-5.56, -14.562, 22.859], [-11.355, -15.116, 23.302], [-4.163, -1.677, 23.338], [-8.475, -3.606, 23.326], [-5.111, -5.508, 23.34], [-9.444, -7.415, 23.38], [-6.046, -9.376, 23.378], [-10.394, -11.268, 23.313], [-7.041, -13.214, 23.302]]}}, {"contact_face": "(110)", "contact_strains_percent": [2.6, -5.8], "area_angstrom2": 88.8, "formula": "B61Ni96Si109", "electron_barrier_eV": 0.59, "hole_barrier_eV": 0.53, "interface_energy_J_per_m2": 0.8, "k_mesh": [4, 2, 1], "largest_force_eV_per_angstrom": 0.1, "relaxation_settled": true, "thickest_mixed_layer_angstrom": 1.8, "contact_atoms": 157, "contact_atoms_over_3.6_angstrom_from_the_semiconductors": 93, "structure_from_the_learned_potential": {"lattice_angstrom": [[-7.693, 0.0, 0.0], [-3.846, -11.539, 0.0], [-0.674, 5.217, 39.001]], "species": ["B", "B", "B", "B", "B", "B", "Ni", "Ni", "Ni", "Ni", "Ni", "Ni", "Ni", "Ni", "Ni", "B", "B", "B", "Ni", "Ni", "Ni", "Ni", "Ni", "Ni", "Ni", "Si", "B", "B", "B", "B", "Ni", "Ni", "Ni", "Ni", "B", "Ni", "Ni", "Si", "Ni", "Si", "Si", "Ni", "Si", "Si", "Si", "Si", "Si", "Si", "Si", "Si", "Si", "Si", "Si", "Si", "Si", "Si", "Si", "Si", "Si", "Si", "Si", "Si", "Si", "Si", "Si", "Si", "Si", "Si", "Si", "Si", "Si", "Si", "Si", "Si", "Si", "Si", "Si", "Si", "Si", "Si", "Si", "Si", "Si", "Si", "Si", "Si", "Si", "Si", "Si", "Si", "Si", "Si", "Si", "Si", "Si", "Si", "Si", "Si", "Si", "Si", "Si", "Si", "Si", "Si", "Si", "Si", "Si", "Si", "Si", "Si", "Si", "Si", "Si", "Si", "Si", "Si", "Si", "Si", "Si", "Si", "Si", "Si", "Si", "Si", "Si", "Si", "Si", "Si", "Si", "Si", "Si", "Si", "Si", "Si", "Si", "Si", "Si", "Si", "Si", "Si", "Si", "Ni", "Ni", "Ni", "Si", "Si", "Si", "Si", "Si", "Ni", "Ni", "Ni", "Ni", "Ni", "Ni", "Si", "Ni", "B", "B", "Ni", "Ni", "Ni", "Ni", "Ni", "B", "B", "B", "Ni", "Ni", "Ni", "Ni", "Ni", "Ni", "Ni", "Ni", "Ni", "B", "B", "B", "B", "B", "B", "B", "B", "B", "B", "B", "B", "Ni", "Ni", "Ni", "Ni", "Ni", "Ni", "Ni", "Ni", "Ni", "B", "B", "B", "Ni", "Ni", "Ni", "Ni", "Ni", "Ni", "B", "B", "B", "Ni", "Ni", "Ni", "Ni", "Ni", "Ni", "Ni", "Ni", "Ni", "B", "B", "B", "B", "B", "B", "B", "B", "B", "B", "B", "B", "Ni", "Ni", "Ni", "Ni", "Ni", "Ni", "Ni", "Ni", "Ni", "B", "B", "B", "Ni", "Ni", "Ni", "Ni", "Ni", "Ni", "B", "B", "B", "Ni", "Ni", "Ni", "Ni", "Ni", "Ni", "Ni", "Ni", "Ni", "B", "B", "B", "B", "B", "B"], "cartesian_positions_angstrom": [[-11.086, -10.958, -15.7], [-9.796, -7.164, -15.721], [-8.474, -3.25, -15.691], [-3.589, -4.361, -15.431], [-4.945, -8.194, -15.345], [-2.371, -0.52, -15.256], [-1.757, -5.179, -15.187], [-8.323, -8.865, -15.154], [-6.98, -4.981, -15.116], [-5.745, -1.202, -15.049], [-3.085, -8.94, -15.087], [-0.525, -1.296, -15.032], [-5.467, -10.15, -14.801], [-2.808, -2.456, -14.715], [-4.328, -6.167, -14.735], [-9.608, -10.569, -14.68], [-8.356, -6.772, -14.695], [-6.936, -2.88, -14.627], [-6.5, -7.314, -14.389], [-7.782, -11.224, -14.312], [-5.032, -3.65, -14.259], [-8.593, -3.546, -13.615], [-11.217, -11.016, -13.582], [-9.967, -7.108, -13.502], [-4.703, -8.439, -13.285], [-2.928, -4.853, -13.307], [-5.758, -5.452, -13.299], [-8.13, -7.86, -13.253], [-5.587, -0.164, -13.128], [-6.629, -3.949, -13.097], [-2.023, -0.494, -13.004], [-9.289, -9.535, -12.927], [-6.802, -1.89, -12.813], [-7.839, -5.802, -12.843], [-5.152, -10.23, -12.784], [-6.904, -9.31, -12.592], [-4.367, -1.668, -12.57], [-2.383, -2.671, -12.26], [-4.296, -6.357, -12.204], [-6.373, -7.26, -11.886], [-7.781, -11.247, -11.813], [-4.368, -3.954, -11.814], [-3.145, -8.246, -11.727], [-0.2, -0.082, -11.498], [-7.871, -3.731, -11.444], [-4.041, -2.246, -10.328], [-7.714, -5.813, -10.331], [-7.504, -9.511, -10.304], [-3.963, -5.49, -10.2], [-3.664, -9.768, -10.071], [-7.723, -1.892, -10.066], [-1.966, -5.79, -8.956], [-2.084, -1.935, -8.914], [-9.411, -9.62, -8.84], [-5.668, -9.596, -8.843], [-5.844, -5.708, -8.837], [-5.786, -1.915, -8.782], [-1.944, -3.864, -7.538], [-1.932, -0.013, -7.516], [-9.614, -7.677, -7.521], [-5.769, -7.662, -7.497], [-9.531, -11.522, -7.456], [-5.819, -3.834, -7.432], [-7.697, -7.685, -6.134], [-7.746, -3.841, -6.112], [-3.841, -7.688, -6.136], [-3.854, -3.856, -6.132], [-3.801, -0.002, -6.092], [0.017, -0.003, -6.15], [-7.693, -5.77, -4.76], [-7.693, -1.923, -4.76], [-3.846, -5.77, -4.76], [-3.846, -1.923, -4.76], [-7.693, -9.616, -4.76], [-3.846, -9.616, -4.76], [-5.77, -9.616, -3.4], [-5.77, -5.77, -3.4], [-9.616, -9.616, -3.4], [-1.923, -5.77, -3.4], [-1.923, -1.923, -3.4], [-5.77, -1.923, -3.4], [-5.77, -7.693, -2.04], [-5.77, -3.846, -2.04], [-9.616, -7.693, -2.04], [-1.923, -3.846, -2.04], [-1.923, 0.0, -2.04], [-5.77, 0.0, -2.04], [0.0, 0.0, -0.68], [-3.846, -7.693, -0.68], [-3.846, 0.0, -0.68], [-7.693, -7.693, -0.68], [-7.693, -3.846, -0.68], [-3.846, -3.846, -0.68], [-3.846, -9.616, 0.68], [-3.846, -5.77, 0.68], [-7.693, -9.616, 0.68], [-7.693, -5.77, 0.68], [-7.693, -1.923, 0.68], [-3.846, -1.923, 0.68], [-5.77, -1.923, 2.04], [-9.616, -9.616, 2.04], [-1.923, -1.923, 2.04], [-5.77, -9.616, 2.04], [-5.77, -5.77, 2.04], [-1.923, -5.77, 2.04], [-5.77, 0.0, 3.4], [-9.616, -7.693, 3.4], [-1.923, 0.0, 3.4], [-5.77, -7.693, 3.4], [-5.77, -3.846, 3.4], [-1.923, -3.846, 3.4], [-3.846, -3.846, 4.76], [-3.846, 0.0, 4.76], [-7.693, -3.846, 4.76], [0.0, 0.0, 4.76], [-3.846, -7.693, 4.76], [-7.693, -7.693, 4.76], [-3.861, -1.916, 6.15], [-7.734, -9.615, 6.143], [-7.672, -1.914, 6.158], [-3.897, -9.613, 6.114], [-3.821, -5.789, 6.127], [-7.654, -5.773, 6.069], [-9.531, -5.849, 7.434], [-5.779, -5.792, 7.456], [-1.926, -1.89, 7.501], [-9.695, -9.689, 7.482], [-5.803, -9.534, 7.507], [-5.761, -1.903, 7.591], [-1.864, -3.902, 8.732], [-9.492, -7.787, 8.804], [-5.838, -11.46, 8.834], [-5.739, -3.897, 8.843], [-5.771, -7.618, 8.957], [-5.816, 0.013, 9.01], [-3.83, -4.711, 10.018], [-3.697, -7.177, 10.034], [-7.656, -4.374, 10.211], [-3.986, -11.349, 10.285], [-7.756, -8.546, 10.295], [-7.692, -11.157, 10.304], [-6.891, -6.524, 10.74], [-2.022, -3.774, 10.978], [-5.661, -4.142, 11.228], [-1.554, -1.642, 11.497], [-3.97, -9.307, 11.543], [-8.997, -5.738, 11.839], [-5.007, -6.12, 12.077], [-3.834, -3.025, 12.075], [-3.134, -7.297, 12.266], [-7.73, -3.195, 12.309], [-8.327, -7.786, 12.396], [-10.05, -11.036, 12.441], [-3.422, -0.664, 12.394], [-4.888, -11.182, 12.468], [-7.876, -9.998, 12.525], [-5.87, -8.413, 12.638], [-7.447, -1.186, 12.71], [-9.843, -9.033, 12.726], [-5.626, -1.915, 12.938], [-7.018, -5.621, 13.006], [-2.725, -4.992, 13.48], [-1.39, -1.716, 13.882], [-3.895, -9.359, 13.883], [-8.651, -6.198, 14.025], [-7.196, -2.418, 14.121], [-9.745, -10.066, 14.228], [-6.462, -10.339, 14.24], [-5.0, -6.553, 14.289], [-3.708, -2.754, 14.308], [-5.93, -3.997, 14.426], [-4.719, -0.141, 14.488], [-9.754, -7.871, 14.556], [-7.33, -7.762, 14.611], [-7.151, -0.256, 14.616], [-8.386, -4.125, 14.62], [-5.49, -8.529, 14.735], [-2.883, -0.826, 14.79], [-4.13, -4.707, 14.877], [-7.023, -5.751, 15.056], [-5.694, -1.988, 15.095], [-8.292, -9.708, 15.266], [-2.581, -4.248, 15.532], [-3.948, -8.084, 15.602], [-1.35, -0.425, 15.612], [-5.432, -5.348, 15.942], [-6.733, -9.178, 15.982], [-4.152, -1.506, 15.962], [-7.568, -2.158, 16.153], [-8.857, -6.028, 16.112], [-10.188, -9.806, 16.193], [-3.582, -6.09, 16.223], [-4.907, -9.936, 16.158], [-2.31, -2.231, 16.227], [-4.643, -3.445, 16.503], [-5.86, -7.305, 16.506], [-7.154, -11.165, 16.498], [-10.13, -7.693, 16.575], [-11.419, -11.539, 16.582], [-8.84, -3.859, 16.558], [-7.002, -4.538, 16.832], [-8.295, -8.359, 16.887], [-5.716, -0.66, 16.831], [-2.703, -4.348, 17.72], [-3.985, -8.216, 17.754], [-1.411, -0.507, 17.758], [-7.259, -1.182, 18.018], [-8.558, -5.039, 18.003], [-9.837, -8.867, 18.053], [-5.125, -5.412, 18.106], [-6.388, -9.265, 18.113], [-3.837, -1.57, 18.106], [-6.111, -2.795, 18.409], [-7.389, -6.638, 18.425], [-8.656, -10.481, 18.408], [-9.818, -6.724, 18.435], [-11.078, -10.586, 18.449], [-8.529, -2.896, 18.423], [-4.274, -3.524, 18.628], [-5.552, -7.368, 18.643], [-6.826, -11.214, 18.646], [-7.063, -4.641, 18.985], [-8.347, -8.481, 19.024], [-5.77, -0.787, 18.985], [-2.724, -3.068, 19.446], [-4.008, -6.919, 19.473], [-5.277, -10.752, 19.461], [-5.515, -4.188, 19.821], [-6.801, -8.022, 19.838], [-4.23, -0.34, 19.82], [-7.651, -0.964, 20.022], [-8.946, -4.823, 20.014], [-10.236, -8.64, 20.041], [-3.68, -4.914, 20.04], [-4.966, -8.747, 20.068], [-2.39, -1.059, 20.054], [-4.662, -2.295, 20.346], [-5.947, -6.136, 20.363], [-7.225, -9.975, 20.365], [-2.516, -6.52, 20.448], [-3.78, -10.351, 20.433], [-1.234, -2.679, 20.421], [-7.082, -3.348, 20.698], [-8.366, -7.188, 20.742], [-9.624, -11.008, 20.71], [-2.778, -3.207, 21.59], [-4.064, -7.032, 21.63], [-5.314, -10.863, 21.593], [-7.328, 0.006, 21.878], [-8.624, -3.863, 21.863], [-9.914, -7.683, 21.924], [-5.192, -4.257, 21.968], [-6.463, -8.069, 22.0], [-3.91, -0.436, 21.963], [-6.182, -1.621, 22.226], [-7.471, -5.476, 22.274], [-8.72, -9.262, 22.299], [-2.189, -5.578, 22.32], [-3.445, -9.395, 22.33], [-0.907, -1.717, 22.286], [-4.35, -2.354, 22.511], [-5.634, -6.206, 22.545], [-6.875, -10.017, 22.485], [-7.143, -3.448, 22.836], [-8.428, -7.279, 22.918], [-9.682, -11.104, 22.815]]}, "structure_relaxed_in_r2scan": {"lattice_angstrom": [[-7.693, 0.0, 0.0], [-3.846, -11.539, 0.0], [-0.69, 5.228, 39.006]], "species": ["B", "B", "B", "B", "B", "B", "Ni", "Ni", "Ni", "Ni", "Ni", "Ni", "Ni", "Ni", "Ni", "B", "B", "B", "Ni", "Ni", "Ni", "Ni", "Ni", "Ni", "Ni", "Si", "B", "B", "B", "B", "Ni", "Ni", "Ni", "Ni", "B", "Ni", "Ni", "Si", "Ni", "Si", "Si", "Ni", "Si", "Si", "Si", "Si", "Si", "Si", "Si", "Si", "Si", "Si", "Si", "Si", "Si", "Si", "Si", "Si", "Si", "Si", "Si", "Si", "Si", "Si", "Si", "Si", "Si", "Si", "Si", "Si", "Si", "Si", "Si", "Si", "Si", "Si", "Si", "Si", "Si", "Si", "Si", "Si", "Si", "Si", "Si", "Si", "Si", "Si", "Si", "Si", "Si", "Si", "Si", "Si", "Si", "Si", "Si", "Si", "Si", "Si", "Si", "Si", "Si", "Si", "Si", "Si", "Si", "Si", "Si", "Si", "Si", "Si", "Si", "Si", "Si", "Si", "Si", "Si", "Si", "Si", "Si", "Si", "Si", "Si", "Si", "Si", "Si", "Si", "Si", "Si", "Si", "Si", "Si", "Si", "Si", "Si", "Si", "Si", "Si", "Si", "Si", "Ni", "Ni", "Ni", "Si", "Si", "Si", "Si", "Si", "Ni", "Ni", "Ni", "Ni", "Ni", "Ni", "Si", "Ni", "B", "B", "Ni", "Ni", "Ni", "Ni", "Ni", "B", "B", "B", "Ni", "Ni", "Ni", "Ni", "Ni", "Ni", "Ni", "Ni", "Ni", "B", "B", "B", "B", "B", "B", "B", "B", "B", "B", "B", "B", "Ni", "Ni", "Ni", "Ni", "Ni", "Ni", "Ni", "Ni", "Ni", "B", "B", "B", "Ni", "Ni", "Ni", "Ni", "Ni", "Ni", "B", "B", "B", "Ni", "Ni", "Ni", "Ni", "Ni", "Ni", "Ni", "Ni", "Ni", "B", "B", "B", "B", "B", "B", "B", "B", "B", "B", "B", "B", "Ni", "Ni", "Ni", "Ni", "Ni", "Ni", "Ni", "Ni", "Ni", "B", "B", "B", "Ni", "Ni", "Ni", "Ni", "Ni", "Ni", "B", "B", "B", "Ni", "Ni", "Ni", "Ni", "Ni", "Ni", "Ni", "Ni", "Ni", "B", "B", "B", "B", "B", "B"], "cartesian_positions_angstrom": [[-11.102, -10.969, -15.678], [-9.794, -7.18, -15.682], [-8.469, -3.272, -15.66], [-3.58, -4.359, -15.436], [-4.926, -8.19, -15.336], [-2.36, -0.516, -15.242], [-1.748, -5.177, -15.162], [-8.329, -8.851, -15.167], [-6.974, -4.985, -15.129], [-5.716, -1.206, -15.069], [-3.077, -8.958, -15.074], [-0.519, -1.311, -15.028], [-5.468, -10.159, -14.814], [-2.789, -2.468, -14.729], [-4.351, -6.158, -14.729], [-9.617, -10.596, -14.685], [-8.339, -6.759, -14.672], [-6.924, -2.877, -14.607], [-6.494, -7.332, -14.392], [-7.764, -11.187, -14.335], [-5.024, -3.636, -14.282], [-8.595, -3.533, -13.572], [-11.229, -11.003, -13.559], [-9.952, -7.087, -13.498], [-4.704, -8.45, -13.274], [-2.965, -4.843, -13.312], [-5.716, -5.414, -13.281], [-8.126, -7.854, -13.236], [-5.572, -0.146, -13.147], [-6.62, -3.937, -13.109], [-2.017, -0.524, -13.035], [-9.277, -9.543, -12.954], [-6.802, -1.838, -12.836], [-7.82, -5.784, -12.856], [-5.2, -10.246, -12.782], [-6.909, -9.282, -12.545], [-4.374, -1.657, -12.582], [-2.422, -2.676, -12.282], [-4.278, -6.366, -12.203], [-6.356, -7.229, -11.886], [-7.792, -11.241, -11.828], [-4.41, -3.951, -11.81], [-3.118, -8.285, -11.748], [-0.259, -0.113, -11.501], [-7.809, -3.754, -11.441], [-4.05, -2.254, -10.333], [-7.686, -5.837, -10.314], [-7.521, -9.552, -10.29], [-3.969, -5.477, -10.195], [-3.688, -9.786, -10.08], [-7.736, -1.915, -10.06], [-1.962, -5.796, -8.964], [-2.091, -1.937, -8.909], [-9.432, -9.624, -8.841], [-5.676, -9.594, -8.833], [-5.834, -5.715, -8.823], [-5.787, -1.917, -8.777], [-1.94, -3.87, -7.542], [-1.935, -0.015, -7.512], [-9.629, -7.678, -7.523], [-5.777, -7.664, -7.486], [-9.528, -11.523, -7.453], [-5.815, -3.838, -7.427], [-7.708, -7.686, -6.135], [-7.743, -3.837, -6.11], [-3.847, -7.688, -6.131], [-3.848, -3.858, -6.132], [-3.802, -0.003, -6.087], [0.018, -0.003, -6.151], [-7.693, -5.77, -4.76], [-7.693, -1.923, -4.76], [-3.846, -5.77, -4.76], [-3.846, -1.923, -4.76], [-7.693, -9.616, -4.76], [-3.846, -9.616, -4.76], [-5.77, -9.616, -3.4], [-5.77, -5.77, -3.4], [-9.616, -9.616, -3.4], [-1.923, -5.77, -3.4], [-1.923, -1.923, -3.4], [-5.77, -1.923, -3.4], [-5.77, -7.693, -2.04], [-5.77, -3.846, -2.04], [-9.616, -7.693, -2.04], [-1.923, -3.846, -2.04], [-1.923, 0.0, -2.04], [-5.77, 0.0, -2.04], [0.0, 0.0, -0.68], [-3.846, -7.693, -0.68], [-3.846, 0.0, -0.68], [-7.693, -7.693, -0.68], [-7.693, -3.846, -0.68], [-3.846, -3.846, -0.68], [-3.846, -9.616, 0.68], [-3.846, -5.77, 0.68], [-7.693, -9.616, 0.68], [-7.693, -5.77, 0.68], [-7.693, -1.923, 0.68], [-3.846, -1.923, 0.68], [-5.77, -1.923, 2.04], [-9.616, -9.616, 2.04], [-1.923, -1.923, 2.04], [-5.77, -9.616, 2.04], [-5.77, -5.77, 2.04], [-1.923, -5.77, 2.04], [-5.77, 0.0, 3.4], [-9.616, -7.693, 3.4], [-1.923, 0.0, 3.4], [-5.77, -7.693, 3.4], [-5.77, -3.846, 3.4], [-1.923, -3.846, 3.4], [-3.846, -3.846, 4.76], [-3.846, 0.0, 4.76], [-7.693, -3.846, 4.76], [0.0, 0.0, 4.76], [-3.846, -7.693, 4.76], [-7.693, -7.693, 4.76], [-3.864, -1.913, 6.142], [-7.724, -9.613, 6.141], [-7.672, -1.91, 6.148], [-3.898, -9.61, 6.116], [-3.809, -5.79, 6.125], [-7.642, -5.771, 6.069], [-9.515, -5.845, 7.44], [-5.757, -5.782, 7.452], [-1.928, -1.874, 7.486], [-9.685, -9.686, 7.475], [-5.799, -9.512, 7.521], [-5.764, -1.886, 7.573], [-1.858, -3.874, 8.72], [-9.466, -7.792, 8.818], [-5.83, -11.453, 8.836], [-5.756, -3.871, 8.826], [-5.753, -7.586, 8.983], [-5.804, 0.018, 9.003], [-3.833, -4.696, 9.973], [-3.659, -7.128, 10.031], [-7.653, -4.412, 10.234], [-3.971, -11.315, 10.286], [-7.749, -8.619, 10.327], [-7.684, -11.161, 10.305], [-6.96, -6.585, 10.765], [-2.01, -3.793, 10.956], [-5.656, -4.159, 11.219], [-1.55, -1.679, 11.532], [-3.99, -9.312, 11.561], [-9.062, -5.781, 11.832], [-5.067, -6.162, 12.045], [-3.824, -3.056, 12.079], [-3.181, -7.304, 12.276], [-7.722, -3.21, 12.338], [-8.362, -7.805, 12.435], [-10.081, -11.037, 12.465], [-3.411, -0.681, 12.413], [-4.876, -11.231, 12.466], [-7.9, -10.018, 12.573], [-5.899, -8.443, 12.636], [-7.441, -1.212, 12.717], [-9.874, -9.025, 12.741], [-5.602, -1.898, 12.935], [-7.042, -5.611, 12.985], [-2.67, -4.893, 13.46], [-1.373, -1.754, 13.908], [-3.914, -9.383, 13.909], [-8.654, -6.207, 14.012], [-7.172, -2.427, 14.136], [-9.756, -10.08, 14.231], [-6.425, -10.367, 14.24], [-4.996, -6.555, 14.271], [-3.693, -2.749, 14.301], [-5.898, -4.004, 14.382], [-4.72, -0.141, 14.506], [-9.779, -7.874, 14.565], [-7.34, -7.751, 14.623], [-7.169, -0.258, 14.63], [-8.352, -4.14, 14.65], [-5.508, -8.533, 14.734], [-2.884, -0.845, 14.769], [-4.101, -4.725, 14.847], [-6.999, -5.747, 15.024], [-5.678, -1.997, 15.08], [-8.284, -9.722, 15.242], [-2.556, -4.286, 15.536], [-3.963, -8.098, 15.625], [-1.361, -0.453, 15.639], [-5.408, -5.345, 15.93], [-6.728, -9.189, 15.971], [-4.14, -1.519, 15.966], [-7.586, -2.149, 16.167], [-8.848, -6.043, 16.12], [-10.202, -9.809, 16.192], [-3.576, -6.098, 16.233], [-4.914, -9.95, 16.189], [-2.318, -2.247, 16.254], [-4.639, -3.457, 16.488], [-5.851, -7.314, 16.499], [-7.146, -11.185, 16.485], [-10.128, -7.699, 16.583], [-11.422, -11.538, 16.598], [-8.836, -3.863, 16.568], [-6.988, -4.54, 16.812], [-8.292, -8.373, 16.874], [-5.715, -0.669, 16.811], [-2.708, -4.352, 17.74], [-3.991, -8.23, 17.768], [-1.415, -0.519, 17.783], [-7.259, -1.185, 18.013], [-8.555, -5.048, 17.992], [-9.841, -8.879, 18.043], [-5.112, -5.406, 18.114], [-6.389, -9.256, 18.118], [-3.842, -1.56, 18.116], [-6.107, -2.792, 18.389], [-7.385, -6.638, 18.399], [-8.653, -10.484, 18.376], [-9.818, -6.732, 18.44], [-11.076, -10.589, 18.468], [-8.527, -2.908, 18.441], [-4.278, -3.522, 18.629], [-5.556, -7.372, 18.639], [-6.827, -11.213, 18.643], [-7.05, -4.626, 18.953], [-8.339, -8.472, 18.992], [-5.761, -0.77, 18.957], [-2.732, -3.086, 19.481], [-4.024, -6.934, 19.502], [-5.29, -10.766, 19.499], [-5.513, -4.191, 19.825], [-6.803, -8.023, 19.836], [-4.229, -0.339, 19.821], [-7.663, -0.959, 20.023], [-8.947, -4.815, 20.01], [-10.252, -8.64, 20.032], [-3.684, -4.915, 20.07], [-4.979, -8.753, 20.097], [-2.398, -1.07, 20.076], [-4.665, -2.308, 20.343], [-5.958, -6.14, 20.35], [-7.23, -9.986, 20.355], [-2.528, -6.514, 20.459], [-3.784, -10.343, 20.453], [-1.234, -2.668, 20.441], [-7.076, -3.332, 20.684], [-8.375, -7.187, 20.71], [-9.62, -11.006, 20.697], [-2.784, -3.202, 21.612], [-4.082, -7.03, 21.65], [-5.321, -10.859, 21.619], [-7.331, 0.005, 21.871], [-8.623, -3.862, 21.856], [-9.926, -7.683, 21.902], [-5.2, -4.239, 21.983], [-6.49, -8.042, 22.007], [-3.9, -0.43, 21.973], [-6.172, -1.614, 22.215], [-7.479, -5.472, 22.246], [-8.733, -9.247, 22.286], [-2.206, -5.569, 22.315], [-3.459, -9.384, 22.34], [-0.902, -1.713, 22.308], [-4.353, -2.35, 22.517], [-5.651, -6.195, 22.54], [-6.892, -10.01, 22.477], [-7.146, -3.427, 22.822], [-8.426, -7.248, 22.879], [-9.69, -11.083, 22.794]]}}, {"contact_face": "(001)", "contact_strains_percent": [2.7, -5.8], "area_angstrom2": 88.8, "formula": "B72Ni112Si108", "electron_barrier_eV": 0.54, "hole_barrier_eV": 0.58, "interface_energy_J_per_m2": 0.62, "k_mesh": [4, 2, 1], "largest_force_eV_per_angstrom": 0.062, "relaxation_settled": true, "thickest_mixed_layer_angstrom": 1.5, "contact_atoms": 184, "contact_atoms_over_3.6_angstrom_from_the_semiconductors": 121, "structure_from_the_learned_potential": {"lattice_angstrom": [[7.693, 0.0, 0.0], [0.0, 11.539, 0.0], [-2.366, 2.145, 40.893]], "species": ["Ni", "Ni", "Ni", "Ni", "Ni", "Ni", "B", "B", "B", "B", "B", "B", "Ni", "Ni", "Ni", "Ni", "Ni", "Ni", "B", "B", "Ni", "B", "B", "B", "B", "Ni", "Ni", "Ni", "Ni", "Ni", "Ni", "Ni", "Ni", "Ni", "Ni", "Si", "Si", "Si", "Si", "Si", "Ni", "Si", "Ni", "Ni", "Si", "Si", "Si", "Si", "Si", "Si", "Si", "Si", "Si", "Si", "Si", "Si", "Si", "Si", "Si", "Si", "Si", "Si", "Si", "Si", "Si", "Si", "Si", "Si", "Si", "Si", "Si", "Si", "Si", "Si", "Si", "Si", "Si", "Si", "Si", "Si", "Si", "Si", "Si", "Si", "Si", "Si", "Si", "Si", "Si", "Si", "Si", "Si", "Si", "Si", "Si", "Si", "Si", "Si", "Si", "Si", "Si", "Si", "Si", "Si", "Si", "Si", "Si", "Si", "Si", "Si", "Si", "Si", "Si", "Si", "Si", "Si", "Si", "Si", "Si", "Si", "Si", "Si", "Si", "Si", "Si", "Si", "Si", "Si", "Si", "Si", "Si", "Si", "Si", "Si", "Si", "Si", "Ni", "Si", "Si", "Si", "Si", "Ni", "Si", "Si", "Si", "Si", "Si", "Si", "Ni", "Ni", "Ni", "Ni", "Ni", "Ni", "Ni", "Ni", "Ni", "Ni", "Ni", "B", "B", "B", "B", "B", "B", "Ni", "Ni", "Ni", "Ni", "Ni", "Ni", "Ni", "B", "B", "B", "B", "B", "B", "Ni", "Ni", "Ni", "Ni", "Ni", "Ni", "B", "B", "B", "B", "B", "B", "Ni", "Ni", "Ni", "Ni", "Ni", "Ni", "Ni", "Ni", "Ni", "Ni", "Ni", "Ni", "B", "B", "B", "B", "B", "B", "Ni", "Ni", "Ni", "Ni", "Ni", "Ni", "B", "B", "B", "B", "B", "B", "Ni", "Ni", "Ni", "Ni", "Ni", "Ni", "B", "B", "B", "B", "B", "B", "Ni", "Ni", "Ni", "Ni", "Ni", "Ni", "Ni", "Ni", "Ni", "Ni", "Ni", "Ni", "B", "B", "B", "B", "B", "B", "Ni", "Ni", "Ni", "Ni", "Ni", "Ni", "B", "B", "B", "B", "B", "B", "Ni", "Ni", "Ni", "Ni", "Ni", "Ni", "B", "B", "B", "B", "B", "B", "Ni", "Ni", "Ni", "Ni", "Ni", "Ni", "Ni", "Ni", "Ni", "Ni", "Ni", "Ni", "B", "B", "B", "B", "B", "B"], "cartesian_positions_angstrom": [[2.349, 5.456, -15.06], [6.211, 5.427, -15.035], [5.017, 1.637, -14.984], [7.724, 9.482, -15.034], [1.193, 1.632, -14.998], [3.734, 9.348, -14.952], [5.763, 9.995, -14.697], [0.411, 6.118, -14.77], [4.317, 6.116, -14.723], [6.92, 2.344, -14.631], [1.232, 11.11, -14.759], [3.093, 2.306, -14.602], [1.611, 7.8, -14.654], [4.252, 3.989, -14.378], [0.408, 4.02, -14.38], [7.03, 0.172, -14.375], [3.108, 0.164, -14.349], [5.868, 7.769, -14.294], [1.951, 9.71, -14.018], [4.992, 9.242, -13.326], [3.517, 7.354, -13.356], [3.28, 5.384, -13.265], [6.033, 1.535, -13.214], [7.135, 5.536, -13.214], [2.186, 1.558, -13.166], [5.119, 11.252, -13.003], [6.163, 3.585, -12.945], [2.308, 3.635, -12.91], [1.358, 6.032, -12.82], [0.234, 1.975, -12.69], [5.249, 5.832, -12.702], [4.168, 1.97, -12.636], [6.923, 9.556, -12.629], [1.346, 11.241, -12.689], [3.274, 9.608, -12.432], [1.306, 8.366, -12.481], [0.381, 4.063, -11.751], [4.225, 4.033, -11.714], [6.977, 11.578, -11.696], [5.006, 7.882, -11.694], [7.175, 7.29, -11.72], [3.434, 0.064, -11.504], [2.033, 1.819, -11.149], [2.897, 7.606, -10.912], [7.446, 9.258, -10.394], [7.616, 1.854, -10.317], [4.111, 5.825, -10.199], [0.153, 5.798, -10.19], [4.023, 2.092, -10.211], [3.697, 9.618, -10.114], [2.083, 5.846, -8.9], [1.7, 9.543, -8.932], [1.934, 1.924, -8.86], [5.687, 9.616, -8.858], [5.939, 5.765, -8.78], [5.842, 1.98, -8.798], [1.955, 3.876, -7.538], [1.878, 11.505, -7.548], [5.773, 11.54, -7.501], [1.906, 7.702, -7.47], [5.769, 7.707, -7.47], [5.813, 3.871, -7.42], [3.818, -0.01, -6.158], [3.848, 3.844, -6.122], [3.839, 7.7, -6.121], [-0.004, 0.003, -6.128], [0.057, 3.852, -6.114], [-0.009, 7.693, -6.106], [3.846, 1.923, -4.76], [3.846, 5.77, -4.76], [3.846, 9.616, -4.76], [0.0, 1.923, -4.76], [0.0, 5.77, -4.76], [0.0, 9.616, -4.76], [5.77, 9.616, -3.4], [5.77, 1.923, -3.4], [5.77, 5.77, -3.4], [1.923, 9.616, -3.4], [1.923, 1.923, -3.4], [1.923, 5.77, -3.4], [5.77, 11.539, -2.04], [5.77, 3.846, -2.04], [5.77, 7.693, -2.04], [1.923, 11.539, -2.04], [1.923, 3.846, -2.04], [1.923, 7.693, -2.04], [0.0, 7.693, -0.68], [0.0, 0.0, -0.68], [0.0, 3.846, -0.68], [3.846, 7.693, -0.68], [3.846, 0.0, -0.68], [3.846, 3.846, -0.68], [0.0, 9.616, 0.68], [0.0, 1.923, 0.68], [0.0, 5.77, 0.68], [3.846, 9.616, 0.68], [3.846, 1.923, 0.68], [3.846, 5.77, 0.68], [1.923, 5.77, 2.04], [1.923, 9.616, 2.04], [1.923, 1.923, 2.04], [5.77, 5.77, 2.04], [5.77, 9.616, 2.04], [5.77, 1.923, 2.04], [1.923, 7.693, 3.4], [1.923, 11.539, 3.4], [1.923, 3.846, 3.4], [5.77, 7.693, 3.4], [5.77, 11.539, 3.4], [5.77, 3.846, 3.4], [3.846, 3.846, 4.76], [3.846, 7.693, 4.76], [3.846, 0.0, 4.76], [0.0, 3.846, 4.76], [0.0, 7.693, 4.76], [0.0, 0.0, 4.76], [3.865, 5.764, 6.113], [3.804, 9.623, 6.127], [3.858, 1.926, 6.149], [7.734, 5.772, 6.106], [7.62, 9.62, 6.123], [7.737, 1.909, 6.127], [5.808, 5.807, 7.45], [1.849, 9.666, 7.452], [1.958, 5.784, 7.487], [5.824, 1.865, 7.499], [1.945, 1.926, 7.539], [5.7, 9.584, 7.526], [6.162, 3.857, 8.716], [1.682, 7.742, 8.753], [2.108, 3.88, 8.856], [1.856, -0.01, 8.903], [5.535, 7.644, 8.893], [5.698, 11.509, 8.948], [3.472, 7.562, 10.193], [7.466, 7.658, 10.192], [6.398, 2.172, 10.284], [7.626, 0.043, 10.274], [3.751, 11.424, 10.279], [4.586, 3.997, 10.342], [0.273, 4.176, 10.383], [2.565, 3.578, 11.03], [2.435, 5.776, 11.529], [4.449, 1.799, 11.638], [0.658, 1.902, 11.655], [3.409, 9.427, 11.68], [7.246, 9.434, 11.718], [5.691, 5.622, 11.797], [0.185, 6.12, 11.789], [7.346, 11.501, 12.6], [3.501, 11.491, 12.622], [2.284, 7.684, 12.683], [0.779, 3.887, 12.694], [4.66, 3.813, 12.719], [6.174, 7.589, 12.808], [6.423, 2.202, 12.859], [5.305, 9.9, 12.9], [1.45, 9.928, 12.917], [2.584, 2.205, 12.99], [1.591, 0.41, 13.147], [5.448, 0.396, 13.161], [0.418, 7.976, 13.208], [2.763, 4.318, 13.168], [6.636, 4.195, 13.232], [4.265, 8.128, 13.233], [3.971, 6.108, 13.242], [1.775, 5.711, 14.253], [5.969, 5.653, 14.365], [7.184, 9.459, 14.341], [3.336, 9.502, 14.361], [0.646, 1.752, 14.346], [4.535, 1.762, 14.355], [0.687, 11.146, 14.588], [1.894, 3.498, 14.589], [4.532, 11.166, 14.607], [5.763, 3.428, 14.63], [3.238, 7.379, 14.67], [7.155, 7.341, 14.718], [2.597, 0.289, 14.94], [6.451, 0.256, 14.938], [3.819, 4.146, 14.962], [-0.005, 4.085, 14.986], [1.359, 8.048, 15.011], [5.203, 7.98, 15.019], [7.433, 10.466, 16.087], [0.992, 2.752, 16.087], [2.274, 6.608, 16.067], [3.581, 10.494, 16.1], [4.825, 2.789, 16.086], [6.133, 6.62, 16.134], [5.463, 10.019, 16.474], [6.71, 2.3, 16.458], [0.317, 6.172, 16.458], [1.626, 10.034, 16.495], [2.878, 2.316, 16.477], [4.155, 6.166, 16.47], [7.223, 8.439, 16.694], [0.802, 0.739, 16.658], [2.058, 4.583, 16.61], [3.369, 8.435, 16.67], [4.652, 0.739, 16.655], [5.915, 4.581, 16.662], [5.247, 7.972, 17.068], [6.534, 0.27, 17.033], [0.107, 4.113, 17.042], [1.411, 7.974, 17.069], [2.687, 0.289, 17.044], [3.939, 4.134, 17.038], [7.518, 10.485, 18.187], [1.103, 2.786, 18.174], [2.379, 6.619, 18.17], [3.67, 10.49, 18.186], [4.939, 2.791, 18.166], [6.224, 6.628, 18.191], [5.58, 11.185, 18.517], [6.852, 3.493, 18.506], [0.45, 7.339, 18.522], [1.734, 11.19, 18.522], [3.009, 3.491, 18.522], [4.284, 7.341, 18.52], [5.57, 9.009, 18.783], [6.851, 1.307, 18.77], [0.448, 5.15, 18.77], [1.745, 9.006, 18.793], [3.016, 1.309, 18.788], [4.288, 5.151, 18.779], [0.887, 10.391, 19.97], [2.16, 2.699, 19.96], [3.441, 6.546, 19.953], [4.725, 10.398, 19.966], [6.003, 2.702, 19.935], [7.29, 6.538, 19.952], [7.491, 8.57, 20.268], [1.082, 0.877, 20.288], [2.361, 4.728, 20.306], [3.644, 8.573, 20.319], [4.93, 0.877, 20.313], [6.207, 4.726, 20.293], [6.704, 10.87, 20.537], [0.293, 3.178, 20.512], [1.567, 7.024, 20.518], [2.855, 10.872, 20.548], [4.124, 3.175, 20.508], [5.411, 7.02, 20.527], [5.611, 9.05, 20.858], [6.904, 1.366, 20.858], [0.492, 5.196, 20.866], [1.766, 9.05, 20.889], [3.048, 1.36, 20.883], [4.327, 5.2, 20.874], [0.935, 10.45, 22.071], [2.208, 2.762, 22.06], [3.47, 6.602, 22.046], [4.776, 10.432, 22.069], [6.049, 2.781, 22.004], [7.329, 6.577, 22.029], [0.946, 8.227, 22.311], [2.202, 0.569, 22.336], [3.478, 4.418, 22.327], [4.754, 8.248, 22.3], [6.052, 0.564, 22.292], [7.333, 4.415, 22.304], [6.684, 8.919, 22.592], [0.293, 1.288, 22.628], [1.546, 5.125, 22.666], [2.836, 8.982, 22.68], [4.107, 1.27, 22.656], [5.383, 5.132, 22.645], [1.235, 11.495, 23.846], [2.521, 3.788, 23.811], [3.8, 7.637, 23.783], [5.071, 11.477, 23.798], [6.373, 3.822, 23.761], [7.67, 7.6, 23.751], [6.96, 10.992, 23.98], [0.564, 3.326, 24.17], [1.845, 7.173, 24.192], [3.126, 11.014, 24.234], [4.403, 3.341, 24.173], [5.669, 7.16, 24.136], [1.06, 9.453, 24.402], [2.316, 1.742, 24.385], [3.594, 5.583, 24.36], [4.908, 9.46, 24.417], [6.162, 1.771, 24.191], [7.442, 5.583, 24.358], [6.772, 8.913, 24.604], [0.326, 1.294, 24.764], [1.633, 5.123, 24.772], [2.946, 9.003, 24.781], [4.211, 1.309, 24.735], [5.482, 5.133, 24.764]]}, "structure_relaxed_in_r2scan": {"lattice_angstrom": [[7.693, 0.0, 0.0], [0.0, 11.539, 0.0], [-2.413, 2.113, 40.911]], "species": ["Ni", "Ni", "Ni", "Ni", "Ni", "Ni", "B", "B", "B", "B", "B", "B", "Ni", "Ni", "Ni", "Ni", "Ni", "Ni", "B", "B", "Ni", "B", "B", "B", "B", "Ni", "Ni", "Ni", "Ni", "Ni", "Ni", "Ni", "Ni", "Ni", "Ni", "Si", "Si", "Si", "Si", "Si", "Ni", "Si", "Ni", "Ni", "Si", "Si", "Si", "Si", "Si", "Si", "Si", "Si", "Si", "Si", "Si", "Si", "Si", "Si", "Si", "Si", "Si", "Si", "Si", "Si", "Si", "Si", "Si", "Si", "Si", "Si", "Si", "Si", "Si", "Si", "Si", "Si", "Si", "Si", "Si", "Si", "Si", "Si", "Si", "Si", "Si", "Si", "Si", "Si", "Si", "Si", "Si", "Si", "Si", "Si", "Si", "Si", "Si", "Si", "Si", "Si", "Si", "Si", "Si", "Si", "Si", "Si", "Si", "Si", "Si", "Si", "Si", "Si", "Si", "Si", "Si", "Si", "Si", "Si", "Si", "Si", "Si", "Si", "Si", "Si", "Si", "Si", "Si", "Si", "Si", "Si", "Si", "Si", "Si", "Si", "Si", "Si", "Ni", "Si", "Si", "Si", "Si", "Ni", "Si", "Si", "Si", "Si", "Si", "Si", "Ni", "Ni", "Ni", "Ni", "Ni", "Ni", "Ni", "Ni", "Ni", "Ni", "Ni", "B", "B", "B", "B", "B", "B", "Ni", "Ni", "Ni", "Ni", "Ni", "Ni", "Ni", "B", "B", "B", "B", "B", "B", "Ni", "Ni", "Ni", "Ni", "Ni", "Ni", "B", "B", "B", "B", "B", "B", "Ni", "Ni", "Ni", "Ni", "Ni", "Ni", "Ni", "Ni", "Ni", "Ni", "Ni", "Ni", "B", "B", "B", "B", "B", "B", "Ni", "Ni", "Ni", "Ni", "Ni", "Ni", "B", "B", "B", "B", "B", "B", "Ni", "Ni", "Ni", "Ni", "Ni", "Ni", "B", "B", "B", "B", "B", "B", "Ni", "Ni", "Ni", "Ni", "Ni", "Ni", "Ni", "Ni", "Ni", "Ni", "Ni", "Ni", "B", "B", "B", "B", "B", "B", "Ni", "Ni", "Ni", "Ni", "Ni", "Ni", "B", "B", "B", "B", "B", "B", "Ni", "Ni", "Ni", "Ni", "Ni", "Ni", "B", "B", "B", "B", "B", "B", "Ni", "Ni", "Ni", "Ni", "Ni", "Ni", "Ni", "Ni", "Ni", "Ni", "Ni", "Ni", "B", "B", "B", "B", "B", "B"], "cartesian_positions_angstrom": [[2.382, 5.48, -15.075], [6.25, 5.454, -15.07], [5.048, 1.682, -14.988], [7.752, 9.502, -15.043], [1.22, 1.661, -15.022], [3.734, 9.391, -14.965], [5.78, 10.015, -14.735], [0.442, 6.15, -14.78], [4.359, 6.125, -14.766], [6.955, 2.352, -14.643], [1.256, 11.137, -14.767], [3.119, 2.333, -14.603], [1.625, 7.834, -14.667], [4.294, 4.029, -14.395], [0.427, 4.05, -14.392], [7.053, 0.192, -14.379], [3.133, 0.198, -14.362], [5.916, 7.792, -14.334], [1.943, 9.722, -14.011], [5.024, 9.264, -13.367], [3.583, 7.39, -13.459], [3.301, 5.424, -13.259], [6.051, 1.562, -13.194], [7.157, 5.583, -13.234], [2.217, 1.575, -13.163], [5.138, 11.261, -13.026], [6.184, 3.604, -12.968], [2.343, 3.65, -12.966], [1.396, 6.048, -12.875], [0.256, 1.998, -12.73], [5.27, 5.847, -12.735], [4.196, 2.005, -12.643], [6.971, 9.585, -12.634], [1.368, 11.24, -12.707], [3.324, 9.629, -12.427], [1.36, 8.375, -12.478], [0.428, 4.073, -11.78], [4.234, 4.049, -11.722], [6.997, 11.607, -11.723], [5.119, 7.913, -11.78], [7.236, 7.27, -11.725], [3.411, 0.113, -11.537], [2.023, 1.918, -11.155], [3.05, 7.537, -11.074], [7.42, 9.182, -10.383], [7.65, 1.769, -10.282], [4.04, 5.766, -10.128], [0.088, 5.746, -10.176], [4.008, 2.045, -10.179], [3.645, 9.537, -10.126], [2.014, 5.788, -8.862], [1.663, 9.56, -8.918], [1.945, 1.924, -8.846], [5.66, 9.621, -8.886], [5.896, 5.746, -8.757], [5.855, 1.984, -8.807], [1.921, 3.854, -7.503], [1.868, 11.504, -7.543], [5.767, 11.541, -7.515], [1.897, 7.695, -7.485], [5.757, 7.715, -7.475], [5.782, 3.86, -7.406], [3.817, -0.013, -6.161], [3.827, 3.839, -6.11], [3.828, 7.699, -6.123], [-0.015, 0.004, -6.128], [0.026, 3.846, -6.101], [-0.012, 7.694, -6.114], [3.846, 1.923, -4.76], [3.846, 5.77, -4.76], [3.846, 9.616, -4.76], [0.0, 1.923, -4.76], [0.0, 5.77, -4.76], [0.0, 9.616, -4.76], [5.77, 9.616, -3.4], [5.77, 1.923, -3.4], [5.77, 5.77, -3.4], [1.923, 9.616, -3.4], [1.923, 1.923, -3.4], [1.923, 5.77, -3.4], [5.77, 11.539, -2.04], [5.77, 3.846, -2.04], [5.77, 7.693, -2.04], [1.923, 11.539, -2.04], [1.923, 3.846, -2.04], [1.923, 7.693, -2.04], [0.0, 7.693, -0.68], [0.0, 0.0, -0.68], [0.0, 3.846, -0.68], [3.846, 7.693, -0.68], [3.846, 0.0, -0.68], [3.846, 3.846, -0.68], [0.0, 9.616, 0.68], [0.0, 1.923, 0.68], [0.0, 5.77, 0.68], [3.846, 9.616, 0.68], [3.846, 1.923, 0.68], [3.846, 5.77, 0.68], [1.923, 5.77, 2.04], [1.923, 9.616, 2.04], [1.923, 1.923, 2.04], [5.77, 5.77, 2.04], [5.77, 9.616, 2.04], [5.77, 1.923, 2.04], [1.923, 7.693, 3.4], [1.923, 11.539, 3.4], [1.923, 3.846, 3.4], [5.77, 7.693, 3.4], [5.77, 11.539, 3.4], [5.77, 3.846, 3.4], [3.846, 3.846, 4.76], [3.846, 7.693, 4.76], [3.846, 0.0, 4.76], [0.0, 3.846, 4.76], [0.0, 7.693, 4.76], [0.0, 0.0, 4.76], [3.877, 5.764, 6.116], [3.82, 9.629, 6.12], [3.841, 1.924, 6.141], [7.737, 5.772, 6.113], [7.637, 9.622, 6.124], [7.714, 1.909, 6.128], [5.817, 5.802, 7.47], [1.875, 9.696, 7.451], [1.967, 5.788, 7.49], [5.793, 1.866, 7.493], [1.927, 1.939, 7.535], [5.712, 9.581, 7.52], [6.141, 3.839, 8.726], [1.721, 7.771, 8.732], [2.086, 3.884, 8.865], [1.863, 0.02, 8.921], [5.559, 7.655, 8.91], [5.699, 11.502, 8.918], [3.491, 7.577, 10.202], [7.525, 7.725, 10.16], [6.488, 2.244, 10.33], [7.611, 0.107, 10.269], [3.777, 11.444, 10.276], [4.579, 4.061, 10.353], [0.292, 4.233, 10.384], [2.581, 3.584, 11.04], [2.421, 5.78, 11.528], [4.449, 1.819, 11.63], [0.685, 1.906, 11.704], [3.399, 9.452, 11.684], [7.247, 9.414, 11.752], [5.743, 5.621, 11.813], [0.22, 6.191, 11.751], [7.34, 11.491, 12.595], [3.505, 11.495, 12.639], [2.292, 7.69, 12.692], [0.77, 3.915, 12.695], [4.682, 3.819, 12.719], [6.174, 7.574, 12.84], [6.42, 2.197, 12.884], [5.305, 9.896, 12.913], [1.449, 9.93, 12.948], [2.584, 2.232, 13.022], [1.595, 0.414, 13.12], [5.452, 0.378, 13.149], [0.422, 7.907, 13.214], [2.772, 4.328, 13.143], [6.636, 4.181, 13.241], [4.281, 8.119, 13.212], [3.971, 6.111, 13.229], [1.81, 5.71, 14.276], [5.923, 5.618, 14.397], [7.188, 9.434, 14.342], [3.328, 9.478, 14.353], [0.645, 1.752, 14.344], [4.532, 1.742, 14.347], [0.688, 11.145, 14.573], [1.891, 3.524, 14.57], [4.533, 11.155, 14.6], [5.768, 3.413, 14.646], [3.243, 7.364, 14.669], [7.147, 7.322, 14.72], [2.595, 0.272, 14.946], [6.461, 0.25, 14.936], [3.82, 4.123, 14.961], [-0.0, 4.092, 14.984], [1.359, 8.028, 15.014], [5.202, 7.97, 15.023], [7.446, 10.442, 16.085], [1.009, 2.738, 16.081], [2.291, 6.586, 16.079], [3.591, 10.461, 16.099], [4.83, 2.754, 16.086], [6.144, 6.601, 16.139], [5.48, 10.008, 16.495], [6.728, 2.293, 16.471], [0.332, 6.162, 16.479], [1.64, 10.018, 16.516], [2.89, 2.298, 16.5], [4.173, 6.15, 16.488], [7.227, 8.418, 16.695], [0.8, 0.717, 16.637], [2.059, 4.56, 16.607], [3.372, 8.41, 16.658], [4.652, 0.714, 16.64], [5.916, 4.553, 16.667], [5.253, 7.962, 17.07], [6.54, 0.263, 17.022], [0.114, 4.104, 17.036], [1.421, 7.96, 17.066], [2.691, 0.272, 17.034], [3.945, 4.115, 17.028], [7.532, 10.465, 18.179], [1.111, 2.753, 18.165], [2.392, 6.592, 18.174], [3.686, 10.462, 18.18], [4.946, 2.755, 18.162], [6.233, 6.596, 18.193], [5.602, 11.16, 18.512], [6.87, 3.461, 18.503], [0.465, 7.312, 18.52], [1.755, 11.157, 18.52], [3.022, 3.456, 18.513], [4.306, 7.316, 18.53], [5.591, 8.992, 18.789], [6.863, 1.286, 18.776], [0.454, 5.127, 18.777], [1.755, 8.983, 18.796], [3.022, 1.283, 18.793], [4.295, 5.126, 18.78], [0.881, 10.388, 19.97], [2.15, 2.696, 19.958], [3.434, 6.544, 19.958], [4.721, 10.401, 19.961], [5.993, 2.7, 19.938], [7.288, 6.536, 19.957], [7.499, 8.572, 20.301], [1.091, 0.878, 20.322], [2.363, 4.731, 20.326], [3.652, 8.577, 20.336], [4.939, 0.883, 20.344], [6.212, 4.728, 20.319], [6.694, 10.865, 20.512], [0.276, 3.168, 20.484], [1.553, 7.022, 20.507], [2.847, 10.872, 20.525], [4.109, 3.172, 20.489], [5.403, 7.02, 20.508], [5.612, 9.05, 20.857], [6.906, 1.364, 20.86], [0.491, 5.191, 20.873], [1.773, 9.053, 20.884], [3.053, 1.364, 20.882], [4.33, 5.202, 20.866], [0.92, 10.468, 22.067], [2.191, 2.783, 22.054], [3.454, 6.615, 22.043], [4.76, 10.45, 22.057], [6.03, 2.792, 22.006], [7.306, 6.589, 22.033], [0.912, 8.258, 22.299], [2.174, 0.6, 22.332], [3.442, 4.446, 22.321], [4.729, 8.278, 22.303], [6.022, 0.599, 22.298], [7.305, 4.433, 22.305], [6.667, 8.951, 22.604], [0.269, 1.303, 22.639], [1.526, 5.15, 22.671], [2.811, 9.006, 22.681], [4.087, 1.297, 22.666], [5.355, 5.139, 22.647], [1.223, 11.493, 23.852], [2.502, 3.789, 23.823], [3.78, 7.637, 23.779], [5.053, 11.476, 23.798], [6.357, 3.819, 23.77], [7.658, 7.602, 23.755], [6.945, 11.024, 24.006], [0.554, 3.338, 24.175], [1.834, 7.192, 24.207], [3.114, 11.03, 24.257], [4.39, 3.35, 24.195], [5.655, 7.161, 24.131], [1.029, 9.459, 24.394], [2.293, 1.749, 24.375], [3.565, 5.58, 24.337], [4.885, 9.45, 24.374], [6.136, 1.777, 24.204], [7.421, 5.584, 24.351], [6.749, 8.91, 24.614], [0.311, 1.314, 24.754], [1.612, 5.133, 24.771], [2.927, 9.018, 24.774], [4.186, 1.322, 24.746], [5.46, 5.147, 24.755]]}}], "notes_on_the_results": {"notes": ["in 3 of its 4 cells the two crystals have mixed, so the interface isn't abrupt: the barrier there is that of the mixed layer found, and not of the contact's own crystal and face, and the interface energy includes the heat of that reaction, as far as this thin cell and short search let it go", "the search could add or remove atoms at the chemical potentials given, as if from a reservoir, and the interface energy includes what that gained; had the two crystals been their only source, with pure elements left over, the same cells would give 0.98 J/m², or less if those elements reacted in turn"]}, "run_times": ["structure search with the learned potential PET-MAD, 5 runs (178 to 375 atoms): 1,285 to 2,336 s each on 16 vCPUs (AMD EPYC, Intel Xeon).", "r²SCAN relaxation in our DFT code, 3 runs (178 to 292 atoms): 129 to 941 s each on 16 vCPUs (AMD EPYC, Intel Xeon).", "r²SCAN single point in our DFT code (178 atoms): 940 s on 16 vCPUs (AMD EPYC).", "r²SCAN relaxation in our DFT code (375 atoms): 496 s on 60 vCPUs (Intel Xeon).", "r²SCAN single point in our DFT code, 2 runs (292 to 375 atoms): 139 to 489 s each on 60 vCPUs (AMD EPYC, Intel Xeon).", "r²SCAN single point in our DFT code (266 atoms): 668 s on 16 vCPUs (AMD EPYC)."]}